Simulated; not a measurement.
{"material": "Mo in Ni at 400 K", "family": "solutes at the grain boundaries of a chip's metals", "design": {"metal": "Ni", "solute": "Mo", "kelvin": 400}, "subject": "A solute's segregation to high-angle grain boundaries of a metal", "method": "The DFT code: r²SCAN with PAW at 420 eV and Gaussian smearing of 0.2 eV, extrapolated to none, with spin where the host is Ni, and a starting spin on solutes that may keep one. One solute lies in a cube of 108 atoms, or at one of three high-angle boundaries in a periodic bicrystal of 88 to 100. The learned potential PET-OMat (or PET-MAD, for O and F in Ni) picks up to four sites at each, and DFT relaxes them. The boundaries' widths, the harmonic vibrations and the thermal expansion come from such a potential. White and Coghlan's isotherm combines the sites. Each energy is corrected, from DFT's stress, for the strain that the cell would release if the grain could swell or the boundary widen. The boundary's stiffness is the potential's.", "check_against_measurements": {"summary": "Fourteen pairs, eleven in Cu or Ni and one each in Al, Pt and Nb, were compared with tracer diffusion, Auger spectra, microanalysis and boundary energies (among them Divinski and co-workers' on Ag, Bi, Ge and Ni in Cu), whose methods can differ by 0.3 eV, and by 0.9 for Fe in Cu. The change between two solutes, which was tested only in Cu and Ni, was 0.28 eV off, against 0.46 for predicting no change (in Cu alone, 0.27 against 0.34), with 17 of 18 large changes in the right direction, and our values were on average 0.2 eV too strong, and up to 0.5, or 0.7 for Co in Nb, a metal that isn't offered because one of our boundaries in it is unsound. The measured values were about 0.6 of ours, so the error grows with the strength, and none stronger than −1.1 eV was checked outside Fe. In Fe, which isn't offered, ten pairs did worse than predicting no change (0.55 against 0.35). Six more pairs, whose measurements are probably only bounds, came out 0.2 to 0.7 eV stronger than those, and nothing checks a solute in Ag, the deepest site or the added volume. The clean boundaries' energies, which the reports print, failed a check against hot metals (0.92 J/m² in Cu, against 0.63).", "properties": {"free energy of segregation to the boundaries": {"bar": "missed, with an error in a change of 0.28 eV on the fourteen pairs that we picked after seeing the measurements and before calculating, which is just at the bar and beats the 0.46 of predicting no change, and of 0.47 eV, with 12 of 18 large changes in the right direction, under the rules as first written, where predicting no change gives 0.39", "least_change_taken_as_resolved": "0.55 eV"}}, "failed": {"a clean boundary's energy": "an error in a change of 0.60 in the logarithm, against a bar of 0.30 and 0.50 for predicting no change"}}, "limits": "Three ordered boundaries stand for a polycrystal's. The sites fill independently, so solutes neither attract nor repel one another, beyond their own images 7 to 10 Å away. Whether the solute would dissolve or precipitate isn't tested. A site is set aside if the boundary rebuilds around it and stays so without the solute. In the small cell one grain can slide about 1 Å towards a solute. Such sites are kept, and their number is rough. A solute with no preference comes out near −0.05 eV, since the sites that are counted can make several monolayers. A solute with spin starts from one state in each cell, and no lower one is sought. In test cells of non-magnetic metals, of which only Cu's had a grain boundary, other starts lowered none by more than 0.13 eV, except Co in Au (0.7 eV).", "values": [{"property": "volume that one dissolved atom adds", "value": 5.105, "unit": "Å³"}, {"property": "free energy of segregation to the boundaries", "value": -0.249, "unit": "eV"}, {"property": "segregation energy at the deepest site that was calculated", "value": -0.337, "unit": "eV"}], "free_energy_of_segregation_eV_by_kelvin": {"400": -0.249, "500": -0.245, "600": -0.243, "700": -0.243, "800": -0.243, "900": -0.244}, "report": "Ni is fcc here, with a = 3.478 Å and a bulk modulus of 220 GPa, and is ferromagnetic, with 0.80 µB an atom.\nIn the grain, Mo (in place of one Ni, 12 neighbours at 2.49 Å and the next at 3.49) changes the volume by +5.10 Å³, or +49% of one Ni atom's. The learned potential PET-OMat relaxed that cell, and r²SCAN relaxed it further.\nThe energy to move one Mo from the grain to each site, without vibrations, so that a negative one attracts it. The learned potential PET-OMat picked and first relaxed these sites, and r²SCAN in the DFT code relaxed them further wherever its forces asked for that. A site's number names a place in that clean boundary, and is the same for every solute in this metal. Its count can take in other sites that are nearly alike.\n  Σ5(210) tilt, clean 1.42 J/m² at 0 K:\n    -0.30 eV, counted as 7.4 sites/nm² (in place of one Ni, 0.0 Å from site 3, 12 neighbours at 2.56–2.64 Å and the next at 3.42)\n    -0.25 eV, counted as 7.4 sites/nm² (in place of one Ni, 0.2 Å from site 2, 11 neighbours at 2.43–2.70 Å and the next at 3.03)\n    -0.23 eV, counted as 7.4 sites/nm² (in place of one Ni, 0.3 Å from site 2, 11 neighbours at 2.42–2.72 Å and the next at 3.00)\n  Σ9(221) tilt, clean 1.30 J/m² at 0 K:\n    -0.34 eV, counted as 11.0 sites/nm² (in place of one Ni, 0.3 Å from site 2, with like sites only 2.46 Å apart, 11 neighbours at 2.30–2.68 Å and the next at 3.16)\n    -0.20 eV, counted as 11.0 sites/nm² (in place of one Ni, 0.1 Å from site 3, with like sites only 2.46 Å apart, 12 neighbours at 2.43–2.85 Å and the next at 3.25)\n    -0.19 eV, counted as 11.0 sites/nm² (in place of one Ni, 0.1 Å from site 6, with like sites only 2.45 Å apart, 12 neighbours at 2.46–2.56 Å and the next at 3.40)\n  Σ5(100) twist, clean 1.24 J/m² at 0 K:\n    -0.26 eV, counted as 6.6 sites/nm² (in place of one Ni, 0.0 Å from site 2, 12 neighbours at 2.55–2.58 Å and the next at 3.41)\n    -0.13 eV, counted as 26.4 sites/nm² (in place of one Ni, 0.1 Å from site 3, with like sites only 2.43 Å apart, 12 neighbours at 2.43–2.55 Å and the next at 3.43)\n    -0.11 eV, counted as 26.4 sites/nm² (in place of one Ni, 0.1 Å from site 1, with like sites only 2.27 Å apart, 11 neighbours at 2.29–2.90 Å and the next at 3.31)\n    Sites set aside, since the metal stayed rebuilt in the potential once the solute was gone: 1.\nTo the three boundaries together, at 400 K and a quarter of a monolayer, the free energy of segregation is -0.25 eV. It would be -0.27 without the vibrations and thermal expansion, which are the learned potential's, on the structures that it relaxed.", "cells": [{"cell": "clean grain", "dft_version": "0.2.0", "k_mesh": [6, 6, 6], "energy_eV": -631290.782181443, "stress_GPa": [[-0.0694, 0.0, 0.0], [0.0, -0.0694, -0.0], [0.0, -0.0, -0.0694]], "total_site_moment_bohr_magnetons": 86.29, "start_made_by": "the ideal lattice", "start_angstrom": {"symbols": ["Ni", "Ni", "Ni", "Ni", "Ni", "Ni", "Ni", "Ni", "Ni", "Ni", "Ni", "Ni", "Ni", "Ni", "Ni", "Ni", "Ni", "Ni", "Ni", "Ni", "Ni", "Ni", "Ni", "Ni", "Ni", "Ni", "Ni", "Ni", "Ni", "Ni", "Ni", "Ni", "Ni", "Ni", "Ni", "Ni", "Ni", "Ni", "Ni", "Ni", "Ni", "Ni", "Ni", "Ni", "Ni", "Ni", "Ni", "Ni", "Ni", "Ni", "Ni", "Ni", "Ni", "Ni", "Ni", "Ni", "Ni", "Ni", "Ni", "Ni", "Ni", "Ni", "Ni", "Ni", "Ni", "Ni", "Ni", "Ni", "Ni", "Ni", "Ni", "Ni", "Ni", "Ni", "Ni", "Ni", "Ni", "Ni", "Ni", "Ni", "Ni", "Ni", "Ni", "Ni", "Ni", "Ni", "Ni", "Ni", "Ni", "Ni", "Ni", "Ni", "Ni", "Ni", "Ni", "Ni", "Ni", "Ni", "Ni", "Ni", "Ni", "Ni", "Ni", "Ni", "Ni", "Ni", "Ni", "Ni"], "cell": [[10.4352, 0.0, 0.0], [0.0, 10.4352, 0.0], [0.0, 0.0, 10.4352]], "positions": [[0.0, 0.0, 0.0], [0.0, 1.7392, 1.7392], [1.7392, 0.0, 1.7392], [1.7392, 1.7392, 0.0], [0.0, 0.0, 3.4784], [0.0, 1.7392, 5.2176], [1.7392, 0.0, 5.2176], [1.7392, 1.7392, 3.4784], [0.0, 0.0, 6.9568], [0.0, 1.7392, 8.696], [1.7392, 0.0, 8.696], [1.7392, 1.7392, 6.9568], [0.0, 3.4784, 0.0], [0.0, 5.2176, 1.7392], [1.7392, 3.4784, 1.7392], [1.7392, 5.2176, 0.0], [0.0, 3.4784, 3.4784], [0.0, 5.2176, 5.2176], [1.7392, 3.4784, 5.2176], [1.7392, 5.2176, 3.4784], [0.0, 3.4784, 6.9568], [0.0, 5.2176, 8.696], [1.7392, 3.4784, 8.696], [1.7392, 5.2176, 6.9568], [0.0, 6.9568, 0.0], [0.0, 8.696, 1.7392], [1.7392, 6.9568, 1.7392], [1.7392, 8.696, 0.0], [0.0, 6.9568, 3.4784], [0.0, 8.696, 5.2176], [1.7392, 6.9568, 5.2176], [1.7392, 8.696, 3.4784], [0.0, 6.9568, 6.9568], [0.0, 8.696, 8.696], [1.7392, 6.9568, 8.696], [1.7392, 8.696, 6.9568], [3.4784, 0.0, 0.0], [3.4784, 1.7392, 1.7392], [5.2176, 0.0, 1.7392], [5.2176, 1.7392, 0.0], [3.4784, 0.0, 3.4784], [3.4784, 1.7392, 5.2176], [5.2176, 0.0, 5.2176], [5.2176, 1.7392, 3.4784], [3.4784, 0.0, 6.9568], [3.4784, 1.7392, 8.696], [5.2176, 0.0, 8.696], [5.2176, 1.7392, 6.9568], [3.4784, 3.4784, 0.0], [3.4784, 5.2176, 1.7392], [5.2176, 3.4784, 1.7392], [5.2176, 5.2176, 0.0], [3.4784, 3.4784, 3.4784], [3.4784, 5.2176, 5.2176], [5.2176, 3.4784, 5.2176], [5.2176, 5.2176, 3.4784], [3.4784, 3.4784, 6.9568], [3.4784, 5.2176, 8.696], [5.2176, 3.4784, 8.696], [5.2176, 5.2176, 6.9568], [3.4784, 6.9568, 0.0], [3.4784, 8.696, 1.7392], [5.2176, 6.9568, 1.7392], [5.2176, 8.696, 0.0], [3.4784, 6.9568, 3.4784], [3.4784, 8.696, 5.2176], [5.2176, 6.9568, 5.2176], [5.2176, 8.696, 3.4784], [3.4784, 6.9568, 6.9568], [3.4784, 8.696, 8.696], [5.2176, 6.9568, 8.696], [5.2176, 8.696, 6.9568], [6.9568, 0.0, 0.0], [6.9568, 1.7392, 1.7392], [8.696, 0.0, 1.7392], [8.696, 1.7392, 0.0], [6.9568, 0.0, 3.4784], [6.9568, 1.7392, 5.2176], [8.696, 0.0, 5.2176], [8.696, 1.7392, 3.4784], [6.9568, 0.0, 6.9568], [6.9568, 1.7392, 8.696], [8.696, 0.0, 8.696], [8.696, 1.7392, 6.9568], [6.9568, 3.4784, 0.0], [6.9568, 5.2176, 1.7392], [8.696, 3.4784, 1.7392], [8.696, 5.2176, 0.0], [6.9568, 3.4784, 3.4784], [6.9568, 5.2176, 5.2176], [8.696, 3.4784, 5.2176], [8.696, 5.2176, 3.4784], [6.9568, 3.4784, 6.9568], [6.9568, 5.2176, 8.696], [8.696, 3.4784, 8.696], [8.696, 5.2176, 6.9568], [6.9568, 6.9568, 0.0], [6.9568, 8.696, 1.7392], [8.696, 6.9568, 1.7392], [8.696, 8.696, 0.0], [6.9568, 6.9568, 3.4784], [6.9568, 8.696, 5.2176], [8.696, 6.9568, 5.2176], [8.696, 8.696, 3.4784], [6.9568, 6.9568, 6.9568], [6.9568, 8.696, 8.696], [8.696, 6.9568, 8.696], [8.696, 8.696, 6.9568]]}, "relaxed_by_dft_angstrom": {"symbols": ["Ni", "Ni", "Ni", "Ni", "Ni", "Ni", "Ni", "Ni", "Ni", "Ni", "Ni", "Ni", "Ni", "Ni", "Ni", "Ni", "Ni", "Ni", "Ni", "Ni", "Ni", "Ni", "Ni", "Ni", "Ni", "Ni", "Ni", "Ni", "Ni", "Ni", "Ni", "Ni", "Ni", "Ni", "Ni", "Ni", "Ni", "Ni", "Ni", "Ni", "Ni", "Ni", "Ni", "Ni", "Ni", "Ni", "Ni", "Ni", "Ni", "Ni", "Ni", "Ni", "Ni", "Ni", "Ni", "Ni", "Ni", "Ni", "Ni", "Ni", "Ni", "Ni", "Ni", "Ni", "Ni", "Ni", "Ni", "Ni", "Ni", "Ni", "Ni", "Ni", "Ni", "Ni", "Ni", "Ni", "Ni", "Ni", "Ni", "Ni", "Ni", "Ni", "Ni", "Ni", "Ni", "Ni", "Ni", "Ni", "Ni", "Ni", "Ni", "Ni", "Ni", "Ni", "Ni", "Ni", "Ni", "Ni", "Ni", "Ni", "Ni", "Ni", "Ni", "Ni", "Ni", "Ni", "Ni", "Ni"], "cell": [[10.4352, 0.0, 0.0], [0.0, 10.4352, 0.0], [0.0, 0.0, 10.4352]], "positions": [[-0.0, -0.0, -0.0], [-0.0, 1.7392, 1.7392], [1.7392, -0.0, 1.7392], [1.7392, 1.7392, -0.0], [-0.0, -0.0, 3.4784], [-0.0, 1.7392, 5.2176], [1.7392, -0.0, 5.2176], [1.7392, 1.7392, 3.4784], [-0.0, -0.0, 6.9568], [-0.0, 1.7392, 8.696], [1.7392, -0.0, 8.696], [1.7392, 1.7392, 6.9568], [-0.0, 3.4784, -0.0], [-0.0, 5.2176, 1.7392], [1.7392, 3.4784, 1.7392], [1.7392, 5.2176, -0.0], [-0.0, 3.4784, 3.4784], [-0.0, 5.2176, 5.2176], [1.7392, 3.4784, 5.2176], [1.7392, 5.2176, 3.4784], [-0.0, 3.4784, 6.9568], [-0.0, 5.2176, 8.696], [1.7392, 3.4784, 8.696], [1.7392, 5.2176, 6.9568], [-0.0, 6.9568, -0.0], [-0.0, 8.696, 1.7392], [1.7392, 6.9568, 1.7392], [1.7392, 8.696, -0.0], [-0.0, 6.9568, 3.4784], [-0.0, 8.696, 5.2176], [1.7392, 6.9568, 5.2176], [1.7392, 8.696, 3.4784], [-0.0, 6.9568, 6.9568], [-0.0, 8.696, 8.696], [1.7392, 6.9568, 8.696], [1.7392, 8.696, 6.9568], [3.4784, -0.0, -0.0], [3.4784, 1.7392, 1.7392], [5.2176, -0.0, 1.7392], [5.2176, 1.7392, -0.0], [3.4784, -0.0, 3.4784], [3.4784, 1.7392, 5.2176], [5.2176, -0.0, 5.2176], [5.2176, 1.7392, 3.4784], [3.4784, -0.0, 6.9568], [3.4784, 1.7392, 8.696], [5.2176, -0.0, 8.696], [5.2176, 1.7392, 6.9568], [3.4784, 3.4784, -0.0], [3.4784, 5.2176, 1.7392], [5.2176, 3.4784, 1.7392], [5.2176, 5.2176, -0.0], [3.4784, 3.4784, 3.4784], [3.4784, 5.2176, 5.2176], [5.2176, 3.4784, 5.2176], [5.2176, 5.2176, 3.4784], [3.4784, 3.4784, 6.9568], [3.4784, 5.2176, 8.696], [5.2176, 3.4784, 8.696], [5.2176, 5.2176, 6.9568], [3.4784, 6.9568, -0.0], [3.4784, 8.696, 1.7392], [5.2176, 6.9568, 1.7392], [5.2176, 8.696, -0.0], [3.4784, 6.9568, 3.4784], [3.4784, 8.696, 5.2176], [5.2176, 6.9568, 5.2176], [5.2176, 8.696, 3.4784], [3.4784, 6.9568, 6.9568], [3.4784, 8.696, 8.696], [5.2176, 6.9568, 8.696], [5.2176, 8.696, 6.9568], [6.9568, -0.0, -0.0], [6.9568, 1.7392, 1.7392], [8.696, -0.0, 1.7392], [8.696, 1.7392, -0.0], [6.9568, -0.0, 3.4784], [6.9568, 1.7392, 5.2176], [8.696, -0.0, 5.2176], [8.696, 1.7392, 3.4784], [6.9568, -0.0, 6.9568], [6.9568, 1.7392, 8.696], [8.696, -0.0, 8.696], [8.696, 1.7392, 6.9568], [6.9568, 3.4784, -0.0], [6.9568, 5.2176, 1.7392], [8.696, 3.4784, 1.7392], [8.696, 5.2176, -0.0], [6.9568, 3.4784, 3.4784], [6.9568, 5.2176, 5.2176], [8.696, 3.4784, 5.2176], [8.696, 5.2176, 3.4784], [6.9568, 3.4784, 6.9568], [6.9568, 5.2176, 8.696], [8.696, 3.4784, 8.696], [8.696, 5.2176, 6.9568], [6.9568, 6.9568, -0.0], [6.9568, 8.696, 1.7392], [8.696, 6.9568, 1.7392], [8.696, 8.696, -0.0], [6.9568, 6.9568, 3.4784], [6.9568, 8.696, 5.2176], [8.696, 6.9568, 5.2176], [8.696, 8.696, 3.4784], [6.9568, 6.9568, 6.9568], [6.9568, 8.696, 8.696], [8.696, 6.9568, 8.696], [8.696, 8.696, 6.9568]]}}, {"cell": "grain with one Mo", "site": "in place of one Ni, 12 neighbours at 2.49 Å and the next at 3.49", "energy_from_the_grain_eV": 0.0, "dft_version": "0.2.0", "k_mesh": [6, 6, 6], "energy_eV": -630412.6277958741, "stress_GPa": [[-1.0586, 0.0, -0.0], [0.0, -1.0586, -0.0], [-0.0, -0.0, -1.0586]], "total_site_moment_bohr_magnetons": 83.88, "start_made_by": "relaxation in the learned potential PET-OMat", "start_angstrom": {"symbols": ["Mo", "Ni", "Ni", "Ni", "Ni", "Ni", "Ni", "Ni", "Ni", "Ni", "Ni", "Ni", "Ni", "Ni", "Ni", "Ni", "Ni", "Ni", "Ni", "Ni", "Ni", "Ni", "Ni", "Ni", "Ni", "Ni", "Ni", "Ni", "Ni", "Ni", "Ni", "Ni", "Ni", "Ni", "Ni", "Ni", "Ni", "Ni", "Ni", "Ni", "Ni", "Ni", "Ni", "Ni", "Ni", "Ni", "Ni", "Ni", "Ni", "Ni", "Ni", "Ni", "Ni", "Ni", "Ni", "Ni", "Ni", "Ni", "Ni", "Ni", "Ni", "Ni", "Ni", "Ni", "Ni", "Ni", "Ni", "Ni", "Ni", "Ni", "Ni", "Ni", "Ni", "Ni", "Ni", "Ni", "Ni", "Ni", "Ni", "Ni", "Ni", "Ni", "Ni", "Ni", "Ni", "Ni", "Ni", "Ni", "Ni", "Ni", "Ni", "Ni", "Ni", "Ni", "Ni", "Ni", "Ni", "Ni", "Ni", "Ni", "Ni", "Ni", "Ni", "Ni", "Ni", "Ni", "Ni", "Ni"], "cell": [[10.4352, 0.0, 0.0], [0.0, 10.4352, 0.0], [0.0, 0.0, 10.4352]], "positions": [[0.001142, 0.002503, 0.005775], [0.001142, 1.75817, 1.761442], [1.756809, 0.002503, 1.761442], [1.756809, 1.75817, 0.005775], [0.001142, 0.002503, 3.490849], [0.001142, 1.744048, 5.223375], [1.742686, 0.002503, 5.223375], [1.744081, 1.745443, 3.489372], [0.001142, 0.002503, 6.955902], [0.001142, 1.75817, 8.685308], [1.756809, 0.002503, 8.685308], [1.744081, 1.745443, 6.957378], [0.001142, 3.487577, 0.005775], [0.001142, 5.220103, 1.74732], [1.744081, 3.4861, 1.748715], [1.742686, 5.220103, 0.005775], [0.001142, 3.497214, 3.500486], [0.001142, 5.220103, 5.223375], [1.744221, 3.482379, 5.223375], [1.744221, 5.220103, 3.485651], [0.001142, 3.497214, 6.946264], [0.001142, 5.220103, 8.69943], [1.744081, 3.4861, 8.698035], [1.744221, 5.220103, 6.9611], [0.001142, 6.95263, 0.005775], [0.001142, 8.682036, 1.761442], [1.744081, 6.954106, 1.748715], [1.756809, 8.682036, 0.005775], [0.001142, 6.942992, 3.500486], [0.001142, 8.696158, 5.223375], [1.744221, 6.957828, 5.223375], [1.744081, 8.694763, 3.489372], [0.001142, 6.942992, 6.946264], [0.001142, 8.682036, 8.685308], [1.744081, 6.954106, 8.698035], [1.744081, 8.694763, 6.957378], [3.486215, 0.002503, 0.005775], [3.484739, 1.745443, 1.748715], [5.218742, 0.002503, 1.74732], [5.218742, 1.744048, 0.005775], [3.495853, 0.002503, 3.500486], [3.481017, 1.745583, 5.223375], [5.218742, 0.002503, 5.223375], [5.218742, 1.745583, 3.485651], [3.495853, 0.002503, 6.946264], [3.484739, 1.745443, 8.698035], [5.218742, 0.002503, 8.69943], [5.218742, 1.745583, 6.9611], [3.495853, 3.497214, 0.005775], [3.481017, 5.220103, 1.748855], [5.218742, 3.482379, 1.748855], [5.218742, 5.220103, 0.005775], [3.481044, 3.482405, 3.485677], [3.481344, 5.220103, 5.223375], [5.218742, 3.482705, 5.223375], [5.218742, 5.220103, 3.485977], [3.481044, 3.482405, 6.961073], [3.481017, 5.220103, 8.697895], [5.218742, 3.482379, 8.697895], [5.218742, 5.220103, 6.960773], [3.495853, 6.942992, 0.005775], [3.484739, 8.694763, 1.748715], [5.218742, 6.957828, 1.748855], [5.218742, 8.696158, 0.005775], [3.481044, 6.957801, 3.485677], [3.481017, 8.694623, 5.223375], [5.218742, 6.957501, 5.223375], [5.218742, 8.694623, 3.485651], [3.481044, 6.957801, 6.961073], [3.484739, 8.694763, 8.698035], [5.218742, 6.957828, 8.697895], [5.218742, 8.694623, 6.9611], [6.951268, 0.002503, 0.005775], [6.952744, 1.745443, 1.748715], [8.680674, 0.002503, 1.761442], [8.680674, 1.75817, 0.005775], [6.94163, 0.002503, 3.500486], [6.956466, 1.745583, 5.223375], [8.694797, 0.002503, 5.223375], [8.693402, 1.745443, 3.489372], [6.94163, 0.002503, 6.946264], [6.952744, 1.745443, 8.698035], [8.680674, 0.002503, 8.685308], [8.693402, 1.745443, 6.957378], [6.94163, 3.497214, 0.005775], [6.956466, 5.220103, 1.748855], [8.693402, 3.4861, 1.748715], [8.694797, 5.220103, 0.005775], [6.956439, 3.482405, 3.485677], [6.956139, 5.220103, 5.223375], [8.693262, 3.482379, 5.223375], [8.693262, 5.220103, 3.485651], [6.956439, 3.482405, 6.961073], [6.956466, 5.220103, 8.697895], [8.693402, 3.4861, 8.698035], [8.693262, 5.220103, 6.9611], [6.94163, 6.942992, 0.005775], [6.952744, 8.694763, 1.748715], [8.693402, 6.954106, 1.748715], [8.680674, 8.682036, 0.005775], [6.956439, 6.957801, 3.485677], [6.956466, 8.694623, 5.223375], [8.693262, 6.957828, 5.223375], [8.693402, 8.694763, 3.489372], [6.956439, 6.957801, 6.961073], [6.952744, 8.694763, 8.698035], [8.693402, 6.954106, 8.698035], [8.693402, 8.694763, 6.957378]]}, "relaxed_by_dft_angstrom": {"symbols": ["Mo", "Ni", "Ni", "Ni", "Ni", "Ni", "Ni", "Ni", "Ni", "Ni", "Ni", "Ni", "Ni", "Ni", "Ni", "Ni", "Ni", "Ni", "Ni", "Ni", "Ni", "Ni", "Ni", "Ni", "Ni", "Ni", "Ni", "Ni", "Ni", "Ni", "Ni", "Ni", "Ni", "Ni", "Ni", "Ni", "Ni", "Ni", "Ni", "Ni", "Ni", "Ni", "Ni", "Ni", "Ni", "Ni", "Ni", "Ni", "Ni", "Ni", "Ni", "Ni", "Ni", "Ni", "Ni", "Ni", "Ni", "Ni", "Ni", "Ni", "Ni", "Ni", "Ni", "Ni", "Ni", "Ni", "Ni", "Ni", "Ni", "Ni", "Ni", "Ni", "Ni", "Ni", "Ni", "Ni", "Ni", "Ni", "Ni", "Ni", "Ni", "Ni", "Ni", "Ni", "Ni", "Ni", "Ni", "Ni", "Ni", "Ni", "Ni", "Ni", "Ni", "Ni", "Ni", "Ni", "Ni", "Ni", "Ni", "Ni", "Ni", "Ni", "Ni", "Ni", "Ni", "Ni", "Ni", "Ni"], "cell": [[10.4352, 0.0, 0.0], [0.0, 10.4352, 0.0], [0.0, 0.0, 10.4352]], "positions": [[0.001142, 0.002503, 0.005775], [0.001142, 1.764612, 1.767884], [1.763251, 0.002503, 1.767884], [1.763251, 1.764612, 0.005775], [0.001142, 0.002503, 3.494298], [0.001142, 1.744038, 5.223375], [1.742677, 0.002503, 5.223375], [1.74361, 1.744971, 3.488492], [0.001142, 0.002503, 6.952452], [0.001142, 1.764612, 8.678866], [1.763251, 0.002503, 8.678866], [1.74361, 1.744971, 6.958258], [0.001142, 3.491026, 0.005775], [0.001142, 5.220103, 1.74731], [1.74361, 3.48522, 1.748243], [1.742677, 5.220103, 0.005775], [0.001142, 3.499924, 3.503196], [0.001142, 5.220103, 5.223375], [1.743812, 3.481368, 5.223375], [1.743812, 5.220103, 3.48464], [0.001142, 3.499924, 6.943554], [0.001142, 5.220103, 8.69944], [1.74361, 3.48522, 8.698507], [1.743812, 5.220103, 6.96211], [0.001142, 6.94918, 0.005775], [0.001142, 8.675594, 1.767884], [1.74361, 6.954986, 1.748243], [1.763251, 8.675594, 0.005775], [0.001142, 6.940282, 3.503196], [0.001142, 8.696168, 5.223375], [1.743812, 6.958838, 5.223375], [1.74361, 8.695235, 3.488492], [0.001142, 6.940282, 6.943554], [0.001142, 8.675594, 8.678866], [1.74361, 6.954986, 8.698507], [1.74361, 8.695235, 6.958258], [3.489665, 0.002503, 0.005775], [3.483859, 1.744971, 1.748243], [5.218742, 0.002503, 1.74731], [5.218742, 1.744038, 0.005775], [3.498563, 0.002503, 3.503196], [3.480007, 1.745173, 5.223375], [5.218742, 0.002503, 5.223375], [5.218742, 1.745173, 3.48464], [3.498563, 0.002503, 6.943554], [3.483859, 1.744971, 8.698507], [5.218742, 0.002503, 8.69944], [5.218742, 1.745173, 6.96211], [3.498563, 3.499924, 0.005775], [3.480007, 5.220103, 1.748445], [5.218742, 3.481368, 1.748445], [5.218742, 5.220103, 0.005775], [3.481793, 3.483154, 3.486426], [3.481197, 5.220103, 5.223375], [5.218742, 3.482559, 5.223375], [5.218742, 5.220103, 3.485831], [3.481793, 3.483154, 6.960324], [3.480007, 5.220103, 8.698305], [5.218742, 3.481368, 8.698305], [5.218742, 5.220103, 6.96092], [3.498563, 6.940282, 0.005775], [3.483859, 8.695235, 1.748243], [5.218742, 6.958838, 1.748445], [5.218742, 8.696168, 0.005775], [3.481793, 6.957052, 3.486426], [3.480007, 8.695033, 5.223375], [5.218742, 6.957648, 5.223375], [5.218742, 8.695033, 3.48464], [3.481793, 6.957052, 6.960324], [3.483859, 8.695235, 8.698507], [5.218742, 6.958838, 8.698305], [5.218742, 8.695033, 6.96211], [6.947818, 0.002503, 0.005775], [6.953625, 1.744971, 1.748243], [8.674233, 0.002503, 1.767884], [8.674233, 1.764612, 0.005775], [6.93892, 0.002503, 3.503196], [6.957476, 1.745173, 5.223375], [8.694806, 0.002503, 5.223375], [8.693874, 1.744971, 3.488492], [6.93892, 0.002503, 6.943554], [6.953625, 1.744971, 8.698507], [8.674233, 0.002503, 8.678866], [8.693874, 1.744971, 6.958258], [6.93892, 3.499924, 0.005775], [6.957476, 5.220103, 1.748445], [8.693874, 3.48522, 1.748243], [8.694806, 5.220103, 0.005775], [6.95569, 3.483154, 3.486426], [6.956286, 5.220103, 5.223375], [8.693672, 3.481368, 5.223375], [8.693672, 5.220103, 3.48464], [6.95569, 3.483154, 6.960324], [6.957476, 5.220103, 8.698305], [8.693874, 3.48522, 8.698507], [8.693672, 5.220103, 6.96211], [6.93892, 6.940282, 0.005775], [6.953625, 8.695235, 1.748243], [8.693874, 6.954986, 1.748243], [8.674233, 8.675594, 0.005775], [6.95569, 6.957052, 3.486426], [6.957476, 8.695033, 5.223375], [8.693672, 6.958838, 5.223375], [8.693874, 8.695235, 3.488492], [6.95569, 6.957052, 6.960324], [6.953625, 8.695235, 8.698507], [8.693874, 6.954986, 8.698507], [8.693874, 8.695235, 6.958258]]}}, {"cell": "clean Σ5(210) tilt boundary", "dft_version": "0.2.0", "k_mesh": [5, 4, 2], "energy_eV": -514375.4687607335, "stress_GPa": [[2.1371, 0.0001, -0.1348], [0.0001, 3.2277, -0.0637], [-0.1348, -0.0637, -0.5934]], "total_site_moment_bohr_magnetons": 72.12, "start_made_by": "relaxation in the learned potential PET-OMat", "start_angstrom": {"symbols": ["Ni", "Ni", "Ni", "Ni", "Ni", "Ni", "Ni", "Ni", "Ni", "Ni", "Ni", "Ni", "Ni", "Ni", "Ni", "Ni", "Ni", "Ni", "Ni", "Ni", "Ni", "Ni", "Ni", "Ni", "Ni", "Ni", "Ni", "Ni", "Ni", "Ni", "Ni", "Ni", "Ni", "Ni", "Ni", "Ni", "Ni", "Ni", "Ni", "Ni", "Ni", "Ni", "Ni", "Ni", "Ni", "Ni", "Ni", "Ni", "Ni", "Ni", "Ni", "Ni", "Ni", "Ni", "Ni", "Ni", "Ni", "Ni", "Ni", "Ni", "Ni", "Ni", "Ni", "Ni", "Ni", "Ni", "Ni", "Ni", "Ni", "Ni", "Ni", "Ni", "Ni", "Ni", "Ni", "Ni", "Ni", "Ni", "Ni", "Ni", "Ni", "Ni", "Ni", "Ni", "Ni", "Ni", "Ni", "Ni"], "cell": [[6.9568, 0.0, 0.0], [0.0, 7.777939, -0.0], [-0.028987, 1.490772, 17.769768]], "positions": [[1.725689, 1.976491, 14.00694], [3.465594, 3.524766, 14.529342], [1.725414, 5.067471, 15.390601], [1.724205, 2.766764, 16.230009], [3.46329, 4.294978, 16.908952], [6.940482, 1.99427, 17.748361], [1.750888, 2.046204, 0.839851], [3.490792, 3.594479, 1.362253], [3.485547, 1.214253, 2.464736], [1.741833, 2.018969, 4.109696], [1.741341, 7.460923, 3.548519], [6.948535, 8.245686, 12.904457], [1.735941, 1.999016, 11.820674], [3.474649, 3.552001, 11.259497], [3.475516, 1.204352, 10.425096], [1.737266, 2.798121, 9.601908], [1.737673, 8.230225, 8.861344], [3.477462, 2.002513, 8.084547], [1.73902, 3.568457, 7.284646], [1.739609, 1.229714, 6.507849], [3.479215, 2.772849, 5.767285], [3.480165, 0.477648, 4.944097], [3.464889, 5.86546, 14.00694], [5.204794, 7.413736, 14.529342], [3.464614, 8.956441, 15.390601], [3.463405, 6.655733, 16.230009], [5.20249, 8.183947, 16.908952], [1.722882, 5.88324, 17.748361], [3.490088, 5.935173, 0.839851], [5.229992, 7.483448, 1.362253], [5.224747, 5.103223, 2.464736], [3.481033, 5.907939, 4.109696], [3.480541, 3.571954, 3.548519], [1.730935, 4.356716, 12.904457], [3.475141, 5.887986, 11.820674], [5.213849, 7.44097, 11.259497], [5.214716, 5.093322, 10.425096], [3.476466, 6.68709, 9.601908], [3.476873, 4.341256, 8.861344], [5.216662, 5.891482, 8.084547], [3.47822, 7.457426, 7.284646], [3.478809, 5.118683, 6.507849], [5.218415, 6.661819, 5.767285], [5.219365, 4.366617, 4.944097], [5.204089, 1.976491, 14.00694], [6.943994, 3.524766, 14.529342], [5.203814, 5.067471, 15.390601], [5.202605, 2.766764, 16.230009], [6.94169, 4.294978, 16.908952], [3.462082, 1.99427, 17.748361], [5.229288, 2.046204, 0.839851], [6.969192, 3.594479, 1.362253], [6.963947, 1.214253, 2.464736], [5.220233, 2.018969, 4.109696], [5.219741, 7.460923, 3.548519], [3.470135, 8.245686, 12.904457], [5.214341, 1.999016, 11.820674], [6.953049, 3.552001, 11.259497], [6.953916, 1.204352, 10.425096], [5.215666, 2.798121, 9.601908], [5.216073, 8.230225, 8.861344], [6.955862, 2.002513, 8.084547], [5.21742, 3.568457, 7.284646], [5.218009, 1.229714, 6.507849], [6.957615, 2.772849, 5.767285], [6.958565, 0.477648, 4.944097], [6.943289, 5.86546, 14.00694], [1.726394, 7.413736, 14.529342], [6.943014, 8.956441, 15.390601], [6.941805, 6.655733, 16.230009], [1.72409, 8.183947, 16.908952], [5.201282, 5.88324, 17.748361], [6.968488, 5.935173, 0.839851], [1.751592, 7.483448, 1.362253], [1.746347, 5.103223, 2.464736], [6.959433, 5.907939, 4.109696], [6.958941, 3.571954, 3.548519], [5.209335, 4.356716, 12.904457], [6.953541, 5.887986, 11.820674], [1.735449, 7.44097, 11.259497], [1.736316, 5.093322, 10.425096], [6.954866, 6.68709, 9.601908], [6.955273, 4.341256, 8.861344], [1.738262, 5.891482, 8.084547], [6.95662, 7.457426, 7.284646], [6.957209, 5.118683, 6.507849], [1.740015, 6.661819, 5.767285], [1.740965, 4.366617, 4.944097]]}, "relaxed_by_dft_angstrom": {"symbols": ["Ni", "Ni", "Ni", "Ni", "Ni", "Ni", "Ni", "Ni", "Ni", "Ni", "Ni", "Ni", "Ni", "Ni", "Ni", "Ni", "Ni", "Ni", "Ni", "Ni", "Ni", "Ni", "Ni", "Ni", "Ni", "Ni", "Ni", "Ni", "Ni", "Ni", "Ni", "Ni", "Ni", "Ni", "Ni", "Ni", "Ni", "Ni", "Ni", "Ni", "Ni", "Ni", "Ni", "Ni", "Ni", "Ni", "Ni", "Ni", "Ni", "Ni", "Ni", "Ni", "Ni", "Ni", "Ni", "Ni", "Ni", "Ni", "Ni", "Ni", "Ni", "Ni", "Ni", "Ni", "Ni", "Ni", "Ni", "Ni", "Ni", "Ni", "Ni", "Ni", "Ni", "Ni", "Ni", "Ni", "Ni", "Ni", "Ni", "Ni", "Ni", "Ni", "Ni", "Ni", "Ni", "Ni", "Ni", "Ni"], "cell": [[6.9568, 0.0, 0.0], [0.0, 7.777939, 0.0], [-0.028987, 1.490772, 17.769768]], "positions": [[1.725985, 1.972552, 14.000252], [3.465675, 3.532944, 14.53777], [1.725301, 5.07047, 15.395501], [1.724402, 2.764962, 16.223142], [3.463093, 4.296779, 16.915819], [6.940594, 1.991271, 17.74346], [1.750807, 2.038026, 0.831423], [3.490496, 3.598417, 1.368941], [3.485881, 1.221099, 2.466996], [1.742325, 2.009432, 4.12137], [1.741879, 7.462393, 3.549347], [6.948201, 8.238841, 12.902197], [1.735403, 1.997546, 11.819846], [3.474157, 3.561537, 11.247823], [3.475233, 1.210341, 10.416541], [1.736974, 2.797215, 9.600503], [1.737571, 8.229402, 8.856808], [3.477402, 2.004237, 8.085435], [1.739079, 3.566733, 7.283758], [1.739711, 1.230537, 6.512385], [3.479508, 2.773755, 5.76869], [3.480449, 0.471659, 4.952652], [3.465185, 5.861522, 14.000252], [5.204875, 7.421913, 14.53777], [3.464501, 8.95944, 15.395501], [3.463602, 6.653932, 16.223142], [5.202293, 8.185749, 16.915819], [1.722994, 5.880241, 17.74346], [3.490007, 5.926995, 0.831423], [5.229696, 7.487387, 1.368941], [5.225081, 5.110068, 2.466996], [3.481525, 5.898402, 4.12137], [3.481079, 3.573424, 3.549347], [1.730601, 4.349871, 12.902197], [3.474603, 5.886515, 11.819846], [5.213357, 7.450507, 11.247823], [5.214433, 5.09931, 10.416541], [3.476174, 6.686184, 9.600503], [3.476771, 4.340433, 8.856808], [5.216602, 5.893207, 8.085435], [3.478279, 7.455702, 7.283758], [3.478911, 5.119506, 6.512385], [5.218708, 6.662724, 5.76869], [5.219649, 4.360629, 4.952652], [5.204385, 1.972552, 14.000252], [6.944075, 3.532944, 14.53777], [5.203701, 5.07047, 15.395501], [5.202802, 2.764962, 16.223142], [6.941493, 4.296779, 16.915819], [3.462194, 1.991271, 17.74346], [5.229207, 2.038026, 0.831423], [6.968896, 3.598417, 1.368941], [6.964281, 1.221099, 2.466996], [5.220725, 2.009432, 4.12137], [5.220279, 7.462393, 3.549347], [3.469801, 8.238841, 12.902197], [5.213803, 1.997546, 11.819846], [6.952557, 3.561537, 11.247823], [6.953633, 1.210341, 10.416541], [5.215374, 2.797215, 9.600503], [5.215971, 8.229402, 8.856808], [6.955802, 2.004237, 8.085435], [5.217479, 3.566733, 7.283758], [5.218111, 1.230537, 6.512385], [6.957908, 2.773755, 5.76869], [6.958849, 0.471659, 4.952652], [6.943585, 5.861522, 14.000252], [1.726475, 7.421913, 14.53777], [6.942901, 8.95944, 15.395501], [6.942002, 6.653932, 16.223142], [1.723893, 8.185749, 16.915819], [5.201394, 5.880241, 17.74346], [6.968407, 5.926995, 0.831423], [1.751296, 7.487387, 1.368941], [1.746681, 5.110068, 2.466996], [6.959925, 5.898402, 4.12137], [6.959479, 3.573424, 3.549347], [5.209001, 4.349871, 12.902197], [6.953003, 5.886515, 11.819846], [1.734957, 7.450507, 11.247823], [1.736033, 5.09931, 10.416541], [6.954574, 6.686184, 9.600503], [6.955171, 4.340433, 8.856808], [1.738202, 5.893207, 8.085435], [6.956679, 7.455702, 7.283758], [6.957311, 5.119506, 6.512385], [1.740308, 6.662724, 5.76869], [1.741249, 4.360629, 4.952652]]}}, {"cell": "Σ5(210) tilt boundary with one Mo", "site": "in place of one Ni, 0.0 Å from site 3, 12 neighbours at 2.56–2.64 Å and the next at 3.42", "energy_from_the_grain_eV": -0.301, "dft_version": "0.2.0", "k_mesh": [5, 4, 2], "energy_eV": -513497.62349291245, "stress_GPa": [[1.4549, 0.0006, -0.1363], [0.0006, 2.7388, -0.069], [-0.1363, -0.069, -1.4606]], "total_site_moment_bohr_magnetons": 69.17, "start_made_by": "relaxation in the learned potential PET-OMat", "start_angstrom": {"symbols": ["Ni", "Ni", "Ni", "Ni", "Ni", "Ni", "Ni", "Ni", "Ni", "Ni", "Ni", "Ni", "Ni", "Ni", "Ni", "Ni", "Ni", "Ni", "Ni", "Ni", "Ni", "Ni", "Ni", "Ni", "Ni", "Ni", "Ni", "Ni", "Ni", "Ni", "Ni", "Ni", "Ni", "Ni", "Ni", "Ni", "Ni", "Ni", "Ni", "Ni", "Ni", "Ni", "Ni", "Ni", "Ni", "Ni", "Ni", "Ni", "Ni", "Ni", "Ni", "Ni", "Ni", "Ni", "Ni", "Mo", "Ni", "Ni", "Ni", "Ni", "Ni", "Ni", "Ni", "Ni", "Ni", "Ni", "Ni", "Ni", "Ni", "Ni", "Ni", "Ni", "Ni", "Ni", "Ni", "Ni", "Ni", "Ni", "Ni", "Ni", "Ni", "Ni", "Ni", "Ni", "Ni", "Ni", "Ni", "Ni"], "cell": [[6.9568, 0.0, 0.0], [0.0, 7.777939, 0.0], [-0.028987, 1.490772, 17.769768]], "positions": [[1.709229, 1.990635, 14.021351], [3.465734, 3.523303, 14.541854], [1.729182, 5.077523, 15.408709], [1.727196, 2.770273, 16.240443], [3.463716, 4.29963, 16.924537], [6.941221, 1.999637, 17.759854], [1.750091, 2.046151, 0.848288], [3.490274, 3.605583, 1.375918], [3.484881, 1.2259, 2.482337], [1.740307, 2.010184, 4.123907], [1.741622, 7.461162, 3.55799], [6.948696, 8.249533, 12.908963], [1.717922, 2.006702, 11.81135], [3.474159, 3.54336, 11.257122], [3.474783, 1.200414, 10.407587], [1.739174, 2.792714, 9.595971], [1.737205, 8.22508, 8.846192], [3.477427, 2.005281, 8.069426], [1.738935, 3.563271, 7.281936], [1.738987, 1.229928, 6.508485], [3.479356, 2.774951, 5.763943], [3.479925, 0.472092, 4.955623], [3.465206, 5.878955, 14.015922], [5.21819, 7.430888, 14.561291], [3.464791, 8.957507, 15.415963], [3.464207, 6.656557, 16.243217], [5.20199, 8.190844, 16.939021], [1.727931, 5.885298, 17.759137], [3.490509, 5.93775, 0.84832], [5.230696, 7.497258, 1.382583], [5.223862, 5.111613, 2.476786], [3.481308, 5.898245, 4.12627], [3.480149, 3.573451, 3.553904], [1.734304, 4.352493, 12.90764], [3.47419, 5.896061, 11.816161], [5.224378, 7.451075, 11.239707], [5.20958, 5.097838, 10.414347], [3.475837, 6.678863, 9.592528], [3.476698, 4.332215, 8.858791], [5.211765, 5.886707, 8.080856], [3.47805, 7.455656, 7.281615], [3.478798, 5.117238, 6.514614], [5.218415, 6.660665, 5.771109], [5.219919, 4.361098, 4.954809], [5.221984, 1.991734, 14.021627], [6.944696, 3.564234, 14.560484], [5.200499, 5.077133, 15.408564], [5.201209, 2.7703, 16.240913], [6.942042, 4.300705, 16.929256], [3.462726, 2.006447, 17.771436], [5.230382, 2.046244, 0.848782], [6.969256, 3.609003, 1.376046], [6.964789, 1.223573, 2.47687], [5.221864, 2.010242, 4.123351], [5.218797, 7.461719, 3.557969], [3.468628, 8.25138, 12.909349], [5.23058, 2.006572, 11.811585], [6.952458, 3.5855, 11.234875], [6.953285, 1.207589, 10.39843], [5.212594, 2.792887, 9.596406], [5.215891, 8.224805, 8.846681], [6.955536, 2.001797, 8.080841], [5.217232, 3.563385, 7.282104], [5.218438, 1.229737, 6.508392], [6.957566, 2.773205, 5.769089], [6.958575, 0.470885, 4.954952], [6.943631, 5.875106, 14.01084], [1.714103, 7.430765, 14.561132], [6.943292, 8.96638, 15.426742], [6.942344, 6.649356, 16.25674], [1.725221, 8.190704, 16.938897], [5.197574, 5.884915, 17.759248], [6.968382, 5.935544, 0.848849], [1.750595, 7.496925, 1.382335], [1.747375, 5.112337, 2.477321], [6.959313, 5.898631, 4.124229], [6.95872, 3.573294, 3.553459], [5.205242, 4.352343, 12.907929], [6.952627, 5.891113, 11.820112], [1.723345, 7.45074, 11.238895], [1.740792, 5.097019, 10.414516], [6.954236, 6.670469, 9.579892], [6.955174, 4.334873, 8.85452], [1.742616, 5.886521, 8.080903], [6.95643, 7.453142, 7.281249], [6.957, 5.117484, 6.513586], [1.740114, 6.660661, 5.771211], [1.740278, 4.361374, 4.954868]]}, "relaxed_by_dft_angstrom": {"symbols": ["Ni", "Ni", "Ni", "Ni", "Ni", "Ni", "Ni", "Ni", "Ni", "Ni", "Ni", "Ni", "Ni", "Ni", "Ni", "Ni", "Ni", "Ni", "Ni", "Ni", "Ni", "Ni", "Ni", "Ni", "Ni", "Ni", "Ni", "Ni", "Ni", "Ni", "Ni", "Ni", "Ni", "Ni", "Ni", "Ni", "Ni", "Ni", "Ni", "Ni", "Ni", "Ni", "Ni", "Ni", "Ni", "Ni", "Ni", "Ni", "Ni", "Ni", "Ni", "Ni", "Ni", "Ni", "Ni", "Mo", "Ni", "Ni", "Ni", "Ni", "Ni", "Ni", "Ni", "Ni", "Ni", "Ni", "Ni", "Ni", "Ni", "Ni", "Ni", "Ni", "Ni", "Ni", "Ni", "Ni", "Ni", "Ni", "Ni", "Ni", "Ni", "Ni", "Ni", "Ni", "Ni", "Ni", "Ni", "Ni"], "cell": [[6.9568, 0.0, 0.0], [0.0, 7.777939, 0.0], [-0.028987, 1.490772, 17.769768]], "positions": [[1.693014, 1.986891, 14.02658], [3.465831, 3.510277, 14.533942], [1.730669, 5.076331, 15.406599], [1.726809, 2.771771, 16.242578], [3.463251, 4.299694, 16.921066], [6.94068, 2.000916, 17.763583], [1.750286, 2.045623, 0.851451], [3.490619, 3.602574, 1.375637], [3.485808, 1.226672, 2.480895], [1.740579, 2.015222, 4.121738], [1.741539, 7.466324, 3.559121], [6.948302, 8.23807, 12.909043], [1.702171, 2.004535, 11.809444], [3.4741, 3.53138, 11.263438], [3.475123, 1.206955, 10.399679], [1.740203, 2.793624, 9.596506], [1.737655, 8.22859, 8.842553], [3.477241, 2.009201, 8.062271], [1.738704, 3.566211, 7.280665], [1.738926, 1.232244, 6.507145], [3.479358, 2.778202, 5.762502], [3.480254, 0.475879, 4.953113], [3.464946, 5.875501, 14.016114], [5.219524, 7.420002, 14.581212], [3.46466, 8.965319, 15.426197], [3.463637, 6.656389, 16.243627], [5.201709, 8.192861, 16.941846], [1.727698, 5.884047, 17.759257], [3.490045, 5.937037, 0.851829], [5.23111, 7.49418, 1.384184], [5.223459, 5.111568, 2.476301], [3.481344, 5.902964, 4.123452], [3.480939, 3.578115, 3.554193], [1.725076, 4.346977, 12.908117], [3.474765, 5.89245, 11.816045], [5.226723, 7.441646, 11.218991], [5.207911, 5.095889, 10.416587], [3.47613, 6.679268, 9.59286], [3.476545, 4.333694, 8.860593], [5.211563, 5.888057, 8.081456], [3.478048, 7.457547, 7.27944], [3.47869, 5.120081, 6.513534], [5.218591, 6.663047, 5.770471], [5.219907, 4.365757, 4.952979], [5.237917, 1.987401, 14.026702], [6.944315, 3.564527, 14.567173], [5.198541, 5.076294, 15.406466], [5.200605, 2.771807, 16.242648], [6.941617, 4.301928, 16.928909], [3.462227, 2.007882, 17.779715], [5.229847, 2.045611, 0.851346], [6.968947, 3.60441, 1.377231], [6.964246, 1.22623, 2.476228], [5.222204, 2.01525, 4.12179], [5.220203, 7.466312, 3.559074], [3.469777, 8.272259, 12.912053], [5.246431, 2.003881, 11.809646], [6.952306, 3.584638, 11.226393], [6.953372, 1.202082, 10.392369], [5.211726, 2.793577, 9.596587], [5.215538, 8.228611, 8.84259], [6.95562, 2.004784, 8.079108], [5.217463, 3.566187, 7.280671], [5.218493, 1.232227, 6.507178], [6.957715, 2.777529, 5.769052], [6.958615, 0.475991, 4.954662], [6.943792, 5.870042, 14.012419], [1.711935, 7.420243, 14.581129], [6.943132, 8.960477, 15.434575], [6.942171, 6.646795, 16.263609], [1.724776, 8.19292, 16.941862], [5.196886, 5.884062, 17.759229], [6.968511, 5.932629, 0.850249], [1.750104, 7.494243, 1.384226], [1.748176, 5.111509, 2.476286], [6.959779, 5.903516, 4.121491], [6.95932, 3.578396, 3.554241], [5.214647, 4.347109, 12.907891], [6.952914, 5.887074, 11.81887], [1.721564, 7.441565, 11.218597], [1.742317, 5.095863, 10.416664], [6.954304, 6.668271, 9.573866], [6.954982, 4.33679, 8.853922], [1.742822, 5.888069, 8.081519], [6.956481, 7.454028, 7.27976], [6.957125, 5.118994, 6.511587], [1.73997, 6.663043, 5.770481], [1.740653, 4.365715, 4.952954]]}}, {"cell": "Σ5(210) tilt boundary with one Mo", "site": "in place of one Ni, 0.2 Å from site 2, 11 neighbours at 2.43–2.70 Å and the next at 3.03", "energy_from_the_grain_eV": -0.247, "dft_version": "0.2.0", "k_mesh": [5, 4, 2], "energy_eV": -513497.57595123706, "stress_GPa": [[1.2877, 0.0002, -0.136], [0.0002, 2.3729, -0.3874], [-0.136, -0.3874, -0.9138]], "total_site_moment_bohr_magnetons": 69.12, "start_made_by": "relaxation in the learned potential PET-OMat", "start_angstrom": {"symbols": ["Ni", "Ni", "Ni", "Ni", "Ni", "Ni", "Ni", "Ni", "Ni", "Ni", "Ni", "Ni", "Ni", "Ni", "Ni", "Ni", "Ni", "Ni", "Ni", "Ni", "Ni", "Ni", "Ni", "Ni", "Ni", "Ni", "Ni", "Ni", "Ni", "Ni", "Ni", "Mo", "Ni", "Ni", "Ni", "Ni", "Ni", "Ni", "Ni", "Ni", "Ni", "Ni", "Ni", "Ni", "Ni", "Ni", "Ni", "Ni", "Ni", "Ni", "Ni", "Ni", "Ni", "Ni", "Ni", "Ni", "Ni", "Ni", "Ni", "Ni", "Ni", "Ni", "Ni", "Ni", "Ni", "Ni", "Ni", "Ni", "Ni", "Ni", "Ni", "Ni", "Ni", "Ni", "Ni", "Ni", "Ni", "Ni", "Ni", "Ni", "Ni", "Ni", "Ni", "Ni", "Ni", "Ni", "Ni", "Ni"], "cell": [[6.9568, 0.0, 0.0], [0.0, 7.777939, 0.0], [-0.028987, 1.490772, 17.769768]], "positions": [[1.725045, 1.94757, 14.00726], [3.465542, 3.511401, 14.534069], [1.727511, 5.047662, 15.398536], [1.728075, 2.740437, 16.223223], [3.463383, 4.272868, 16.916527], [6.940862, 1.975306, 17.742709], [1.769999, 2.009548, 0.822694], [3.490263, 3.572353, 1.377909], [3.485605, 1.154632, 2.47239], [1.731164, 2.029911, 4.147873], [1.672973, 7.510586, 3.553843], [6.948288, 8.236308, 12.91093], [1.733114, 2.015037, 11.829394], [3.47451, 3.576392, 11.262715], [3.47532, 1.228325, 10.429416], [1.737371, 2.820272, 9.61152], [1.741618, 8.251418, 8.875528], [3.477482, 2.031793, 8.102971], [1.742981, 3.596851, 7.294394], [1.750313, 1.257918, 6.538651], [3.479669, 2.807267, 5.791718], [3.480337, 0.497925, 4.957844], [3.464473, 5.843629, 14.008079], [5.205564, 7.399541, 14.539311], [3.464665, 8.93387, 15.398493], [3.463785, 6.631185, 16.234526], [5.196682, 8.160734, 16.919508], [1.725911, 5.854955, 17.746213], [3.489087, 5.904799, 0.898064], [5.24362, 7.460782, 1.371856], [5.287334, 5.091512, 2.45529], [3.481054, 5.949521, 3.952368], [3.480324, 3.542996, 3.554921], [1.729534, 4.349588, 12.908342], [3.474886, 5.901392, 11.830082], [5.213576, 7.465757, 11.258221], [5.214016, 5.118661, 10.423564], [3.475955, 6.703775, 9.611383], [3.476775, 4.363069, 8.87139], [5.211641, 5.918041, 8.089191], [3.478114, 7.481924, 7.295842], [3.478819, 5.159672, 6.484917], [5.217578, 6.693001, 5.776499], [5.217853, 4.379783, 4.955509], [5.204989, 1.948293, 14.007155], [6.944454, 3.509498, 14.534707], [5.201409, 5.047766, 15.397883], [5.199445, 2.740431, 16.223323], [6.941459, 4.272639, 16.907803], [3.462251, 1.956946, 17.746623], [5.20982, 2.009755, 0.822849], [6.968524, 3.546465, 1.357342], [6.964531, 1.276809, 2.448822], [5.231068, 2.030206, 4.146799], [5.28913, 7.510233, 3.553327], [3.469621, 8.238433, 12.910295], [5.216091, 2.014215, 11.829215], [6.95246, 3.579264, 11.252602], [6.954034, 1.228023, 10.427076], [5.215025, 2.820269, 9.61155], [5.211958, 8.251312, 8.875594], [6.955813, 2.029489, 8.100431], [5.213643, 3.597062, 7.294497], [5.207401, 1.257939, 6.538687], [6.957562, 2.791675, 5.793754], [6.958448, 0.506774, 5.009816], [6.943707, 5.836799, 14.006614], [1.725755, 7.399658, 14.540375], [6.942764, 8.937093, 15.403381], [6.942156, 6.629535, 16.220903], [1.729833, 8.160726, 16.919958], [5.198593, 5.855225, 17.746318], [6.968096, 5.898551, 0.796788], [1.736742, 7.460385, 1.372532], [1.684112, 5.090463, 2.455629], [6.960142, 5.90641, 4.156301], [6.959057, 3.575694, 3.556012], [5.210009, 4.349721, 12.908597], [6.952783, 5.90208, 11.828711], [1.734942, 7.465786, 11.258788], [1.737023, 5.118542, 10.42398], [6.954763, 6.704674, 9.611662], [6.955337, 4.364424, 8.864624], [1.743101, 5.917832, 8.088932], [6.956572, 7.4864, 7.316653], [6.957286, 5.14512, 6.527163], [1.741204, 6.692781, 5.776156], [1.742434, 4.378962, 4.955951]]}, "relaxed_by_dft_angstrom": {"symbols": ["Ni", "Ni", "Ni", "Ni", "Ni", "Ni", "Ni", "Ni", "Ni", "Ni", "Ni", "Ni", "Ni", "Ni", "Ni", "Ni", "Ni", "Ni", "Ni", "Ni", "Ni", "Ni", "Ni", "Ni", "Ni", "Ni", "Ni", "Ni", "Ni", "Ni", "Ni", "Mo", "Ni", "Ni", "Ni", "Ni", "Ni", "Ni", "Ni", "Ni", "Ni", "Ni", "Ni", "Ni", "Ni", "Ni", "Ni", "Ni", "Ni", "Ni", "Ni", "Ni", "Ni", "Ni", "Ni", "Ni", "Ni", "Ni", "Ni", "Ni", "Ni", "Ni", "Ni", "Ni", "Ni", "Ni", "Ni", "Ni", "Ni", "Ni", "Ni", "Ni", "Ni", "Ni", "Ni", "Ni", "Ni", "Ni", "Ni", "Ni", "Ni", "Ni", "Ni", "Ni", "Ni", "Ni", "Ni", "Ni"], "cell": [[6.9568, 0.0, 0.0], [0.0, 7.777939, 0.0], [-0.028987, 1.490772, 17.769768]], "positions": [[1.724299, 1.951367, 14.00865], [3.465626, 3.512921, 14.533864], [1.726767, 5.047089, 15.396518], [1.726084, 2.738409, 16.225977], [3.462874, 4.270142, 16.916603], [6.940621, 1.968397, 17.750645], [1.767409, 2.003818, 0.823888], [3.490651, 3.559134, 1.380342], [3.486107, 1.156066, 2.467143], [1.725727, 2.044787, 4.147151], [1.657227, 7.537361, 3.5645], [6.94803, 8.235797, 12.91287], [1.733615, 2.009957, 11.829797], [3.474107, 3.572069, 11.260824], [3.475263, 1.223168, 10.430158], [1.737233, 2.818062, 9.611246], [1.739728, 8.250093, 8.87481], [3.477395, 2.030555, 8.104163], [1.742317, 3.599028, 7.294689], [1.751617, 1.259905, 6.536256], [3.479412, 2.813061, 5.792723], [3.480467, 0.514722, 4.95798], [3.465169, 5.845524, 14.00864], [5.205289, 7.402061, 14.54146], [3.464337, 8.93439, 15.398762], [3.463293, 6.629318, 16.235069], [5.196252, 8.158566, 16.922739], [1.723889, 5.848456, 17.746358], [3.489632, 5.895547, 0.886923], [5.236394, 7.450969, 1.381808], [5.297776, 5.076179, 2.433018], [3.482269, 5.975097, 3.915234], [3.480612, 3.541441, 3.55732], [1.730675, 4.349471, 12.90736], [3.47461, 5.897056, 11.829436], [5.213642, 7.460886, 11.259374], [5.214754, 5.114629, 10.424], [3.476196, 6.701943, 9.610999], [3.476751, 4.361404, 8.876296], [5.212616, 5.916273, 8.08823], [3.478252, 7.48266, 7.29601], [3.47912, 5.158789, 6.491867], [5.219931, 6.697179, 5.777786], [5.216582, 4.384293, 4.957878], [5.205964, 1.951247, 14.008671], [6.943992, 3.512556, 14.532723], [5.202009, 5.047031, 15.396557], [5.200809, 2.73838, 16.225953], [6.941477, 4.267175, 16.906737], [3.461929, 1.955952, 17.747209], [5.212331, 2.003815, 0.823341], [6.968237, 3.537028, 1.357734], [6.964221, 1.272709, 2.439917], [5.236775, 2.045028, 4.146644], [5.305337, 7.537719, 3.564141], [3.469678, 8.237359, 12.91084], [5.215699, 2.010103, 11.829805], [6.952632, 3.57406, 11.25497], [6.953617, 1.225699, 10.428517], [5.215156, 2.818093, 9.611211], [5.213748, 8.250134, 8.874799], [6.955789, 2.027816, 8.098077], [5.21425, 3.59897, 7.294663], [5.206161, 1.259949, 6.536156], [6.957862, 2.796193, 5.796075], [6.958799, 0.517816, 5.021607], [6.943465, 5.841538, 14.008037], [1.725839, 7.402064, 14.54142], [6.942841, 8.93719, 15.406658], [6.941926, 6.628199, 16.224291], [1.729643, 8.158506, 16.923048], [5.200091, 5.848651, 17.745956], [6.968182, 5.895609, 0.799307], [1.744402, 7.450621, 1.382443], [1.673649, 5.075362, 2.433127], [6.959835, 5.912022, 4.146638], [6.959881, 3.588002, 3.559575], [5.208785, 4.349467, 12.907277], [6.953124, 5.89866, 11.829084], [1.734663, 7.460891, 11.259309], [1.735793, 5.114631, 10.423935], [6.954526, 6.702612, 9.612298], [6.955184, 4.362924, 8.866703], [1.742219, 5.916294, 8.088181], [6.956613, 7.486291, 7.321699], [6.957244, 5.146451, 6.52326], [1.739044, 6.697108, 5.777752], [1.744181, 4.384362, 4.958151]]}}, {"cell": "Σ5(210) tilt boundary with one Mo", "site": "in place of one Ni, 0.3 Å from site 2, 11 neighbours at 2.42–2.72 Å and the next at 3.00", "energy_from_the_grain_eV": -0.229, "dft_version": "0.2.0", "k_mesh": [5, 4, 2], "energy_eV": -513497.5585607368, "stress_GPa": [[1.2266, 0.0006, -0.1361], [0.0006, 2.4193, 0.3482], [-0.1361, 0.3482, -0.8632]], "total_site_moment_bohr_magnetons": 69.24, "start_made_by": "relaxation in the learned potential PET-OMat", "start_angstrom": {"symbols": ["Ni", "Mo", "Ni", "Ni", "Ni", "Ni", "Ni", "Ni", "Ni", "Ni", "Ni", "Ni", "Ni", "Ni", "Ni", "Ni", "Ni", "Ni", "Ni", "Ni", "Ni", "Ni", "Ni", "Ni", "Ni", "Ni", "Ni", "Ni", "Ni", "Ni", "Ni", "Ni", "Ni", "Ni", "Ni", "Ni", "Ni", "Ni", "Ni", "Ni", "Ni", "Ni", "Ni", "Ni", "Ni", "Ni", "Ni", "Ni", "Ni", "Ni", "Ni", "Ni", "Ni", "Ni", "Ni", "Ni", "Ni", "Ni", "Ni", "Ni", "Ni", "Ni", "Ni", "Ni", "Ni", "Ni", "Ni", "Ni", "Ni", "Ni", "Ni", "Ni", "Ni", "Ni", "Ni", "Ni", "Ni", "Ni", "Ni", "Ni", "Ni", "Ni", "Ni", "Ni", "Ni", "Ni", "Ni", "Ni"], "cell": [[6.9568, 0.0, 0.0], [0.0, 7.777939, 0.0], [-0.028987, 1.490772, 17.769768]], "positions": [[1.656208, 1.909622, 14.008772], [3.466273, 3.471182, 14.34545], [1.72881, 5.038278, 15.396617], [1.724435, 2.726433, 16.229415], [3.464151, 4.24808, 16.892372], [6.941287, 1.955475, 17.777822], [1.755835, 2.007619, 0.82516], [3.491128, 3.565791, 1.380181], [3.485462, 1.22037, 2.475758], [1.741097, 2.027072, 4.12537], [1.741191, 7.48033, 3.563659], [6.94839, 8.186673, 12.887683], [1.720532, 2.033307, 11.828912], [3.473416, 3.590921, 11.322315], [3.474876, 1.249551, 10.42295], [1.745946, 2.827559, 9.607989], [1.739337, 8.26001, 8.858337], [3.477017, 2.032579, 8.088734], [1.740127, 3.592173, 7.290612], [1.738487, 1.255484, 6.517222], [3.479187, 2.796382, 5.773749], [3.479912, 0.492309, 4.960989], [3.465019, 5.878908, 14.005794], [5.214218, 7.389787, 14.563972], [3.465007, 8.927737, 15.401925], [3.464433, 6.609, 16.24473], [5.188561, 8.148814, 16.942033], [1.725595, 5.841191, 17.752027], [3.490358, 5.891853, 0.846775], [5.223461, 7.45892, 1.387493], [5.225939, 5.101195, 2.478106], [3.481063, 5.915362, 4.125979], [3.480141, 3.589851, 3.560115], [1.666644, 4.376643, 12.888662], [3.474355, 5.926194, 11.829823], [5.19738, 7.486518, 11.239815], [5.209497, 5.130667, 10.420195], [3.475596, 6.716587, 9.602374], [3.476298, 4.368216, 8.867717], [5.213839, 5.919656, 8.089598], [3.477642, 7.481517, 7.287553], [3.47837, 5.143485, 6.516339], [5.218932, 6.683778, 5.776561], [5.220011, 4.380483, 4.960646], [5.275841, 1.909352, 14.008606], [6.944901, 3.51674, 14.569123], [5.201199, 5.038497, 15.396064], [5.204576, 2.726547, 16.229381], [6.942051, 4.263641, 16.928231], [3.46318, 1.959382, 17.752348], [5.22529, 2.00731, 0.825698], [6.969494, 3.565959, 1.379947], [6.96426, 1.218902, 2.475597], [5.220922, 2.027205, 4.125092], [5.219029, 7.480541, 3.563692], [3.469555, 8.303724, 12.909771], [5.227301, 2.032756, 11.828647], [6.951918, 3.59583, 11.213248], [6.95344, 1.234572, 10.417749], [5.205434, 2.827474, 9.607857], [5.213393, 8.259757, 8.858215], [6.955382, 2.032897, 8.094035], [5.21551, 3.592395, 7.290724], [5.2183, 1.255251, 6.517331], [6.957097, 2.795659, 5.777074], [6.958289, 0.492374, 4.960011], [6.94465, 5.853576, 14.008041], [1.717682, 7.390326, 14.565177], [6.943161, 8.913087, 15.458549], [6.942883, 6.627123, 16.247974], [1.739138, 8.148835, 16.942347], [5.200601, 5.841587, 17.752177], [6.96919, 5.897697, 0.844068], [1.75886, 7.459436, 1.387451], [1.745432, 5.10078, 2.478294], [6.959292, 5.915998, 4.124475], [6.958828, 3.590704, 3.560318], [5.272492, 4.377169, 12.888817], [6.952022, 5.941946, 11.809727], [1.750489, 7.486458, 11.240326], [1.740385, 5.130673, 10.420604], [6.954306, 6.715238, 9.596749], [6.954829, 4.369929, 8.856809], [1.740062, 5.919505, 8.08965], [6.956282, 7.482579, 7.288054], [6.95688, 5.143148, 6.518243], [1.738936, 6.683796, 5.776504], [1.739999, 4.380441, 4.960776]]}, "relaxed_by_dft_angstrom": {"symbols": ["Ni", "Mo", "Ni", "Ni", "Ni", "Ni", "Ni", "Ni", "Ni", "Ni", "Ni", "Ni", "Ni", "Ni", "Ni", "Ni", "Ni", "Ni", "Ni", "Ni", "Ni", "Ni", "Ni", "Ni", "Ni", "Ni", "Ni", "Ni", "Ni", "Ni", "Ni", "Ni", "Ni", "Ni", "Ni", "Ni", "Ni", "Ni", "Ni", "Ni", "Ni", "Ni", "Ni", "Ni", "Ni", "Ni", "Ni", "Ni", "Ni", "Ni", "Ni", "Ni", "Ni", "Ni", "Ni", "Ni", "Ni", "Ni", "Ni", "Ni", "Ni", "Ni", "Ni", "Ni", "Ni", "Ni", "Ni", "Ni", "Ni", "Ni", "Ni", "Ni", "Ni", "Ni", "Ni", "Ni", "Ni", "Ni", "Ni", "Ni", "Ni", "Ni", "Ni", "Ni", "Ni", "Ni", "Ni", "Ni"], "cell": [[6.9568, 0.0, 0.0], [0.0, 7.777939, 0.0], [-0.028987, 1.490772, 17.769768]], "positions": [[1.63638, 1.883095, 14.022618], [3.466851, 3.447454, 14.300391], [1.730104, 5.036624, 15.397934], [1.724284, 2.72283, 16.232074], [3.463586, 4.24871, 16.894626], [6.940806, 1.957439, 17.783069], [1.754364, 2.008792, 0.826157], [3.490725, 3.562055, 1.380063], [3.485773, 1.216556, 2.474474], [1.741628, 2.025208, 4.12574], [1.742313, 7.477497, 3.562474], [6.948176, 8.196042, 12.878685], [1.731406, 2.046498, 11.842403], [3.473659, 3.603132, 11.307538], [3.474849, 1.252317, 10.424184], [1.744843, 2.831396, 9.613025], [1.738075, 8.262944, 8.861437], [3.477052, 2.034494, 8.091812], [1.739565, 3.59211, 7.293224], [1.738717, 1.254462, 6.518616], [3.47923, 2.795704, 5.775151], [3.480218, 0.491227, 4.96094], [3.465206, 5.883908, 14.0096], [5.220796, 7.376773, 14.563023], [3.464725, 8.912871, 15.401966], [3.463729, 6.603888, 16.247272], [5.186677, 8.146715, 16.938979], [1.724348, 5.840354, 17.753567], [3.490195, 5.893457, 0.850555], [5.226851, 7.45696, 1.386277], [5.22688, 5.096345, 2.476519], [3.481273, 5.911643, 4.123894], [3.480976, 3.585216, 3.558699], [1.655871, 4.399747, 12.865228], [3.474592, 5.94144, 11.833429], [5.198387, 7.494271, 11.241816], [5.212098, 5.13933, 10.420012], [3.475829, 6.719972, 9.603353], [3.476392, 4.371784, 8.867377], [5.214639, 5.921856, 8.088484], [3.478017, 7.482344, 7.288091], [3.478634, 5.143055, 6.517001], [5.218626, 6.683656, 5.775325], [5.219764, 4.378996, 4.960534], [5.295029, 1.882362, 14.022281], [6.944123, 3.514045, 14.557108], [5.199419, 5.036739, 15.397843], [5.203325, 2.722709, 16.231947], [6.941707, 4.262354, 16.921529], [3.462376, 1.957722, 17.75679], [5.226094, 2.008848, 0.826098], [6.969227, 3.563059, 1.377071], [6.964012, 1.21427, 2.475111], [5.220998, 2.025192, 4.125746], [5.21944, 7.477394, 3.562433], [3.47001, 8.307385, 12.907056], [5.217417, 2.046212, 11.841795], [6.952259, 3.601084, 11.21656], [6.953495, 1.243238, 10.429319], [5.206878, 2.831338, 9.612731], [5.214871, 8.263004, 8.861389], [6.955529, 2.033437, 8.098244], [5.216381, 3.592128, 7.293183], [5.21855, 1.254493, 6.518604], [6.957642, 2.795365, 5.777903], [6.958605, 0.491362, 4.959279], [6.944168, 5.842653, 14.013008], [1.710595, 7.37701, 14.563261], [6.943216, 8.906788, 15.472994], [6.942246, 6.624831, 16.252381], [1.740012, 8.146711, 16.93902], [5.200591, 5.840384, 17.753557], [6.968548, 5.89767, 0.841876], [1.754701, 7.456854, 1.386314], [1.744667, 5.096344, 2.476579], [6.959736, 5.913231, 4.122228], [6.959342, 3.587883, 3.558618], [5.283505, 4.399221, 12.865015], [6.952354, 5.956213, 11.811817], [1.749488, 7.494318, 11.242285], [1.73776, 5.139532, 10.420297], [6.95436, 6.723486, 9.596801], [6.954943, 4.373007, 8.859151], [1.739569, 5.921841, 8.088475], [6.956391, 7.482343, 7.286975], [6.957011, 5.142496, 6.517622], [1.73984, 6.683653, 5.775376], [1.740685, 4.37898, 4.960567]]}}, {"cell": "clean Σ9(221) tilt boundary", "dft_version": "0.2.0", "k_mesh": [5, 5, 2], "energy_eV": -561138.5082560682, "stress_GPa": [[1.4584, -0.0, 0.0], [-0.0, -0.1694, -0.0], [0.0, -0.0, -0.5328]], "total_site_moment_bohr_magnetons": 76.3, "start_made_by": "relaxation in the learned potential PET-OMat", "start_angstrom": {"symbols": ["Ni", "Ni", "Ni", "Ni", "Ni", "Ni", "Ni", "Ni", "Ni", "Ni", "Ni", "Ni", "Ni", "Ni", "Ni", "Ni", "Ni", "Ni", "Ni", "Ni", "Ni", "Ni", "Ni", "Ni", "Ni", "Ni", "Ni", "Ni", "Ni", "Ni", "Ni", "Ni", "Ni", "Ni", "Ni", "Ni", "Ni", "Ni", "Ni", "Ni", "Ni", "Ni", "Ni", "Ni", "Ni", "Ni", "Ni", "Ni", "Ni", "Ni", "Ni", "Ni", "Ni", "Ni", "Ni", "Ni", "Ni", "Ni", "Ni", "Ni", "Ni", "Ni", "Ni", "Ni", "Ni", "Ni", "Ni", "Ni", "Ni", "Ni", "Ni", "Ni", "Ni", "Ni", "Ni", "Ni", "Ni", "Ni", "Ni", "Ni", "Ni", "Ni", "Ni", "Ni", "Ni", "Ni", "Ni", "Ni", "Ni", "Ni", "Ni", "Ni", "Ni", "Ni", "Ni", "Ni"], "cell": [[7.378801, -0.0, -0.0], [0.0, 7.378801, -0.0], [0.0, 0.0, 19.057389]], "positions": [[3.07473, 4.954453, 14.376013], [4.304531, 1.265053, 15.427289], [3.07473, 3.251976, 15.909833], [4.304531, 5.379614, 16.408877], [3.07473, 7.372618, 17.054974], [4.304531, 2.057032, 17.678856], [3.07473, 4.133414, 18.191449], [4.304531, 6.157367, 18.790021], [0.61513, 0.814702, 0.331964], [1.84493, 2.904012, 0.885254], [0.61513, 4.940148, 1.484586], [1.84493, 6.964101, 2.083158], [0.61513, 1.661682, 2.595752], [1.84493, 3.724896, 3.219634], [0.61513, 5.717901, 3.86573], [1.84493, 0.466738, 4.364774], [1.84493, 6.941376, 13.893469], [3.07473, 1.690213, 13.394425], [1.84493, 3.683218, 12.748328], [3.07473, 5.746432, 12.124446], [1.84493, 0.444014, 11.611853], [3.07473, 2.467966, 11.013281], [1.84493, 4.504102, 10.413949], [3.07473, 6.593412, 9.860659], [1.84493, 1.250748, 9.261327], [3.07473, 3.2747, 8.662755], [1.84493, 5.351082, 8.150161], [3.07473, 0.035496, 7.526279], [1.84493, 2.0285, 6.880183], [3.07473, 4.156139, 6.381139], [1.84493, 6.143061, 5.898594], [3.07473, 2.453661, 4.847318], [5.534331, 4.954453, 14.376013], [6.764131, 1.265053, 15.427289], [5.534331, 3.251976, 15.909833], [6.764131, 5.379614, 16.408877], [5.534331, 7.372618, 17.054974], [6.764131, 2.057032, 17.678856], [5.534331, 4.133414, 18.191449], [6.764131, 6.157367, 18.790021], [3.07473, 0.814702, 0.331964], [4.304531, 2.904012, 0.885254], [3.07473, 4.940148, 1.484586], [4.304531, 6.964101, 2.083158], [3.07473, 1.661682, 2.595752], [4.304531, 3.724896, 3.219634], [3.07473, 5.717901, 3.86573], [4.304531, 0.466738, 4.364774], [4.304531, 6.941376, 13.893469], [5.534331, 1.690213, 13.394425], [4.304531, 3.683218, 12.748328], [5.534331, 5.746432, 12.124446], [4.304531, 0.444014, 11.611853], [5.534331, 2.467966, 11.013281], [4.304531, 4.504102, 10.413949], [5.534331, 6.593412, 9.860659], [4.304531, 1.250748, 9.261327], [5.534331, 3.2747, 8.662755], [4.304531, 5.351082, 8.150161], [5.534331, 0.035496, 7.526279], [4.304531, 2.0285, 6.880183], [5.534331, 4.156139, 6.381139], [4.304531, 6.143061, 5.898594], [5.534331, 2.453661, 4.847318], [0.61513, 4.954453, 14.376013], [1.84493, 1.265053, 15.427289], [0.61513, 3.251976, 15.909833], [1.84493, 5.379614, 16.408877], [0.61513, 7.372618, 17.054974], [1.84493, 2.057032, 17.678856], [0.61513, 4.133414, 18.191449], [1.84493, 6.157367, 18.790021], [5.534331, 0.814702, 0.331964], [6.764131, 2.904012, 0.885254], [5.534331, 4.940148, 1.484586], [6.764131, 6.964101, 2.083158], [5.534331, 1.661682, 2.595752], [6.764131, 3.724896, 3.219634], [5.534331, 5.717901, 3.86573], [6.764131, 0.466738, 4.364774], [6.764131, 6.941376, 13.893469], [0.61513, 1.690213, 13.394425], [6.764131, 3.683218, 12.748328], [0.61513, 5.746432, 12.124446], [6.764131, 0.444014, 11.611853], [0.61513, 2.467966, 11.013281], [6.764131, 4.504102, 10.413949], [0.61513, 6.593412, 9.860659], [6.764131, 1.250748, 9.261327], [0.61513, 3.2747, 8.662755], [6.764131, 5.351082, 8.150161], [0.61513, 0.035496, 7.526279], [6.764131, 2.0285, 6.880183], [0.61513, 4.156139, 6.381139], [6.764131, 6.143061, 5.898594], [0.61513, 2.453661, 4.847318]]}, "relaxed_by_dft_angstrom": {"symbols": ["Ni", "Ni", "Ni", "Ni", "Ni", "Ni", "Ni", "Ni", "Ni", "Ni", "Ni", "Ni", "Ni", "Ni", "Ni", "Ni", "Ni", "Ni", "Ni", "Ni", "Ni", "Ni", "Ni", "Ni", "Ni", "Ni", "Ni", "Ni", "Ni", "Ni", "Ni", "Ni", "Ni", "Ni", "Ni", "Ni", "Ni", "Ni", "Ni", "Ni", "Ni", "Ni", "Ni", "Ni", "Ni", "Ni", "Ni", "Ni", "Ni", "Ni", "Ni", "Ni", "Ni", "Ni", "Ni", "Ni", "Ni", "Ni", "Ni", "Ni", "Ni", "Ni", "Ni", "Ni", "Ni", "Ni", "Ni", "Ni", "Ni", "Ni", "Ni", "Ni", "Ni", "Ni", "Ni", "Ni", "Ni", "Ni", "Ni", "Ni", "Ni", "Ni", "Ni", "Ni", "Ni", "Ni", "Ni", "Ni", "Ni", "Ni", "Ni", "Ni", "Ni", "Ni", "Ni", "Ni"], "cell": [[7.378801, 0.0, 0.0], [0.0, 7.378801, 0.0], [0.0, 0.0, 19.057389]], "positions": [[3.07473, 4.957067, 14.374823], [4.304531, 1.267666, 15.428479], [3.07473, 3.258985, 15.918489], [4.304531, 5.375549, 16.419784], [3.07473, 7.376169, 17.06123], [4.304531, 2.056796, 17.678115], [3.07473, 4.130511, 18.196071], [4.304531, 6.160526, 18.795124], [0.61513, 0.817953, 0.330651], [1.84493, 2.90076, 0.886568], [0.61513, 4.936989, 1.479484], [1.84493, 6.967003, 2.078536], [0.61513, 1.661918, 2.596492], [1.84493, 3.721346, 3.213377], [0.61513, 5.721965, 3.854824], [1.84493, 0.459728, 4.356119], [1.84493, 6.948386, 13.884813], [3.07473, 1.686149, 13.383518], [1.84493, 3.686769, 12.742072], [3.07473, 5.746197, 12.125187], [1.84493, 0.441111, 11.607231], [3.07473, 2.471125, 11.008178], [1.84493, 4.507354, 10.415262], [3.07473, 6.590161, 9.859345], [1.84493, 1.247589, 9.266429], [3.07473, 3.277603, 8.667377], [1.84493, 5.351318, 8.149421], [3.07473, 0.031945, 7.532536], [1.84493, 2.032565, 6.891089], [3.07473, 4.149129, 6.389794], [1.84493, 6.140448, 5.899784], [3.07473, 2.451047, 4.846129], [5.534331, 4.957067, 14.374823], [6.764131, 1.267666, 15.428479], [5.534331, 3.258985, 15.918489], [6.764131, 5.375549, 16.419784], [5.534331, 7.376169, 17.06123], [6.764131, 2.056796, 17.678115], [5.534331, 4.130511, 18.196071], [6.764131, 6.160526, 18.795124], [3.07473, 0.817953, 0.330651], [4.304531, 2.90076, 0.886568], [3.07473, 4.936989, 1.479484], [4.304531, 6.967003, 2.078536], [3.07473, 1.661918, 2.596492], [4.304531, 3.721346, 3.213377], [3.07473, 5.721965, 3.854824], [4.304531, 0.459728, 4.356119], [4.304531, 6.948386, 13.884813], [5.534331, 1.686149, 13.383518], [4.304531, 3.686769, 12.742072], [5.534331, 5.746197, 12.125187], [4.304531, 0.441111, 11.607231], [5.534331, 2.471125, 11.008178], [4.304531, 4.507354, 10.415262], [5.534331, 6.590161, 9.859345], [4.304531, 1.247589, 9.266429], [5.534331, 3.277603, 8.667377], [4.304531, 5.351318, 8.149421], [5.534331, 0.031945, 7.532536], [4.304531, 2.032565, 6.891089], [5.534331, 4.149129, 6.389794], [4.304531, 6.140448, 5.899784], [5.534331, 2.451047, 4.846129], [0.61513, 4.957067, 14.374823], [1.84493, 1.267666, 15.428479], [0.61513, 3.258985, 15.918489], [1.84493, 5.375549, 16.419784], [0.61513, 7.376169, 17.06123], [1.84493, 2.056796, 17.678115], [0.61513, 4.130511, 18.196071], [1.84493, 6.160526, 18.795124], [5.534331, 0.817953, 0.330651], [6.764131, 2.90076, 0.886568], [5.534331, 4.936989, 1.479484], [6.764131, 6.967003, 2.078536], [5.534331, 1.661918, 2.596492], [6.764131, 3.721346, 3.213377], [5.534331, 5.721965, 3.854824], [6.764131, 0.459728, 4.356119], [6.764131, 6.948386, 13.884813], [0.61513, 1.686149, 13.383518], [6.764131, 3.686769, 12.742072], [0.61513, 5.746197, 12.125187], [6.764131, 0.441111, 11.607231], [0.61513, 2.471125, 11.008178], [6.764131, 4.507354, 10.415262], [0.61513, 6.590161, 9.859345], [6.764131, 1.247589, 9.266429], [0.61513, 3.277603, 8.667377], [6.764131, 5.351318, 8.149421], [0.61513, 0.031945, 7.532536], [6.764131, 2.032565, 6.891089], [0.61513, 4.149129, 6.389794], [6.764131, 6.140448, 5.899784], [0.61513, 2.451047, 4.846129]]}}, {"cell": "Σ9(221) tilt boundary with one Mo", "site": "in place of one Ni, 0.3 Å from site 2, with like sites only 2.46 Å apart, 11 neighbours at 2.30–2.68 Å and the next at 3.16", "energy_from_the_grain_eV": -0.337, "dft_version": "0.2.0", "k_mesh": [5, 5, 2], "energy_eV": -560260.7035766864, "stress_GPa": [[0.7624, -0.0, -0.0], [-0.0, -0.9204, 0.115], [-0.0, 0.115, -1.0565]], "total_site_moment_bohr_magnetons": 73.07, "start_made_by": "relaxation in the learned potential PET-OMat", "start_angstrom": {"symbols": ["Ni", "Ni", "Ni", "Ni", "Ni", "Ni", "Ni", "Ni", "Ni", "Ni", "Ni", "Ni", "Ni", "Ni", "Ni", "Ni", "Ni", "Ni", "Ni", "Ni", "Ni", "Ni", "Ni", "Ni", "Ni", "Ni", "Ni", "Ni", "Ni", "Ni", "Ni", "Ni", "Ni", "Ni", "Ni", "Ni", "Ni", "Ni", "Ni", "Ni", "Ni", "Ni", "Ni", "Ni", "Ni", "Ni", "Ni", "Ni", "Ni", "Ni", "Ni", "Ni", "Ni", "Ni", "Ni", "Ni", "Ni", "Ni", "Ni", "Ni", "Ni", "Ni", "Ni", "Ni", "Ni", "Ni", "Mo", "Ni", "Ni", "Ni", "Ni", "Ni", "Ni", "Ni", "Ni", "Ni", "Ni", "Ni", "Ni", "Ni", "Ni", "Ni", "Ni", "Ni", "Ni", "Ni", "Ni", "Ni", "Ni", "Ni", "Ni", "Ni", "Ni", "Ni", "Ni", "Ni"], "cell": [[7.378801, 0.0, 0.0], [0.0, 7.378801, 0.0], [0.0, 0.0, 19.057389]], "positions": [[3.073511, 4.984649, 14.38668], [4.305475, 1.232467, 15.462275], [3.073699, 3.245533, 15.90708], [4.305475, 5.378501, 16.436906], [3.092051, 7.373091, 17.129209], [4.305475, 2.061408, 17.70003], [3.07945, 4.125576, 18.203004], [4.305475, 6.143051, 18.832025], [0.616074, 0.815571, 0.340511], [1.843999, 2.898334, 0.884869], [0.616074, 4.927303, 1.500482], [1.843904, 6.959905, 2.093269], [0.616074, 1.660942, 2.599979], [1.845278, 3.713759, 3.224031], [0.616074, 5.713116, 3.873619], [1.845027, 0.459903, 4.359736], [1.859933, 6.975857, 13.796168], [3.084665, 1.714739, 13.400983], [1.839635, 3.705303, 12.773634], [3.078337, 5.752093, 12.113676], [1.847308, 0.469341, 11.586481], [3.074955, 2.496023, 11.021746], [1.847801, 4.517312, 10.412209], [3.077203, 6.604126, 9.855897], [1.846048, 1.270062, 9.270016], [3.076238, 3.292127, 8.668479], [1.846403, 5.362846, 8.147616], [3.07583, 0.049027, 7.53869], [1.845561, 2.048593, 6.89944], [3.076293, 4.160143, 6.386545], [1.845951, 6.153983, 5.90977], [3.075023, 2.447501, 4.858178], [5.537439, 4.984649, 14.38668], [6.726316, 1.155681, 15.444757], [5.537251, 3.245533, 15.90708], [6.760039, 5.380517, 16.437579], [5.518898, 7.373091, 17.129209], [6.769713, 2.06215, 17.667839], [5.531499, 4.125576, 18.203004], [6.766897, 6.143662, 18.821712], [3.078392, 0.809693, 0.360418], [4.305475, 2.897679, 0.900675], [3.073515, 4.925632, 1.498497], [4.305475, 6.954437, 2.10785], [3.074887, 1.660869, 2.607638], [4.305475, 3.715964, 3.229638], [3.074725, 5.714952, 3.872338], [4.305475, 0.461628, 4.366599], [4.305475, 6.962478, 13.872438], [5.526284, 1.714739, 13.400983], [4.305475, 3.711755, 12.752774], [5.532613, 5.752093, 12.113676], [4.305475, 0.46104, 11.612484], [5.535994, 2.496023, 11.021746], [4.305475, 4.518872, 10.412668], [5.533746, 6.604126, 9.855897], [4.305475, 1.26707, 9.277963], [5.534711, 3.292127, 8.668479], [4.305475, 5.363534, 8.150912], [5.535119, 0.049027, 7.53869], [4.305475, 2.046697, 6.901359], [5.534656, 4.160143, 6.386545], [4.305475, 6.153158, 5.911415], [5.535927, 2.447501, 4.858178], [0.616074, 5.069234, 14.359798], [1.884634, 1.155681, 15.444757], [0.616074, 3.193932, 15.722992], [1.85091, 5.380517, 16.437579], [0.616074, 7.359248, 17.103161], [1.841236, 2.06215, 17.667839], [0.616074, 4.118955, 18.156538], [1.844053, 6.143662, 18.821712], [5.532557, 0.809693, 0.360418], [6.76695, 2.898334, 0.884869], [5.537434, 4.925632, 1.498497], [6.767045, 6.959905, 2.093269], [5.536062, 1.660869, 2.607638], [6.765671, 3.713759, 3.224031], [5.536224, 5.714952, 3.872338], [6.765922, 0.459903, 4.359736], [6.751016, 6.975857, 13.796168], [0.616074, 1.697526, 13.419459], [6.771314, 3.705303, 12.773634], [0.616074, 5.758313, 12.083325], [6.763641, 0.469341, 11.586481], [0.616074, 2.495908, 11.024588], [6.763149, 4.517312, 10.412209], [0.616074, 6.608037, 9.844031], [6.764902, 1.270062, 9.270016], [0.616074, 3.294041, 8.670237], [6.764546, 5.362846, 8.147616], [0.616074, 0.050061, 7.53451], [6.765388, 2.048593, 6.89944], [0.616074, 4.159255, 6.385264], [6.764998, 6.153983, 5.90977], [0.616074, 2.446392, 4.854893]]}, "relaxed_by_dft_angstrom": {"symbols": ["Ni", "Ni", "Ni", "Ni", "Ni", "Ni", "Ni", "Ni", "Ni", "Ni", "Ni", "Ni", "Ni", "Ni", "Ni", "Ni", "Ni", "Ni", "Ni", "Ni", "Ni", "Ni", "Ni", "Ni", "Ni", "Ni", "Ni", "Ni", "Ni", "Ni", "Ni", "Ni", "Ni", "Ni", "Ni", "Ni", "Ni", "Ni", "Ni", "Ni", "Ni", "Ni", "Ni", "Ni", "Ni", "Ni", "Ni", "Ni", "Ni", "Ni", "Ni", "Ni", "Ni", "Ni", "Ni", "Ni", "Ni", "Ni", "Ni", "Ni", "Ni", "Ni", "Ni", "Ni", "Ni", "Ni", "Mo", "Ni", "Ni", "Ni", "Ni", "Ni", "Ni", "Ni", "Ni", "Ni", "Ni", "Ni", "Ni", "Ni", "Ni", "Ni", "Ni", "Ni", "Ni", "Ni", "Ni", "Ni", "Ni", "Ni", "Ni", "Ni", "Ni", "Ni", "Ni", "Ni"], "cell": [[7.378801, 0.0, 0.0], [0.0, 7.378801, 0.0], [0.0, 0.0, 19.057389]], "positions": [[3.070429, 4.975699, 14.394451], [4.305475, 1.244651, 15.460625], [3.085309, 3.24949, 15.937579], [4.305475, 5.373211, 16.442536], [3.093084, 7.373708, 17.122443], [4.305475, 2.055771, 17.706102], [3.080863, 4.127102, 18.216545], [4.305475, 6.147889, 18.829454], [0.616074, 0.816319, 0.333305], [1.841783, 2.895981, 0.883854], [0.616074, 4.930925, 1.501166], [1.842757, 6.96148, 2.091043], [0.616074, 1.658321, 2.599091], [1.845187, 3.712406, 3.221911], [0.616074, 5.7111, 3.870508], [1.844228, 0.460035, 4.361332], [1.862622, 6.980133, 13.799782], [3.087357, 1.712276, 13.393517], [1.83467, 3.705897, 12.777823], [3.078843, 5.752485, 12.119413], [1.848341, 0.467357, 11.584758], [3.073833, 2.496051, 11.022067], [1.848209, 4.517927, 10.414795], [3.077337, 6.604825, 9.857138], [1.846424, 1.269718, 9.267456], [3.075849, 3.291921, 8.668796], [1.846521, 5.363222, 8.148612], [3.075694, 0.048379, 7.538392], [1.845955, 2.049568, 6.898355], [3.076027, 4.160257, 6.387377], [1.846199, 6.151923, 5.907973], [3.075355, 2.447803, 4.857651], [5.54052, 4.975699, 14.394451], [6.712554, 1.153347, 15.439822], [5.52564, 3.24949, 15.937579], [6.755297, 5.380617, 16.444021], [5.517865, 7.373708, 17.122443], [6.771779, 2.061978, 17.665811], [5.530086, 4.127102, 18.216545], [6.76826, 6.144957, 18.816809], [3.078222, 0.806705, 0.358721], [4.305475, 2.895221, 0.905518], [3.073263, 4.927847, 1.500645], [4.305475, 6.957917, 2.104054], [3.073117, 1.659989, 2.606944], [4.305475, 3.715431, 3.229727], [3.075167, 5.715364, 3.871299], [4.305475, 0.461785, 4.364863], [4.305475, 6.956537, 13.884817], [5.523592, 1.712276, 13.393517], [4.305475, 3.711309, 12.751295], [5.532106, 5.752485, 12.119413], [4.305475, 0.459329, 11.61536], [5.537116, 2.496051, 11.022067], [4.305475, 4.52012, 10.413542], [5.533612, 6.604825, 9.857138], [4.305475, 1.26666, 9.278533], [5.5351, 3.291921, 8.668796], [4.305475, 5.363982, 8.150842], [5.535255, 0.048379, 7.538392], [4.305475, 2.046927, 6.902305], [5.534922, 4.160257, 6.387377], [4.305475, 6.153145, 5.910411], [5.535595, 2.447803, 4.857651], [0.616074, 5.094267, 14.358308], [1.898396, 1.153347, 15.439822], [0.616074, 3.186849, 15.648062], [1.855653, 5.380617, 16.444021], [0.616074, 7.353121, 17.089046], [1.83917, 2.061978, 17.665811], [0.616074, 4.120352, 18.162], [1.84269, 6.144957, 18.816809], [5.532727, 0.806705, 0.358721], [6.769167, 2.895981, 0.883854], [5.537686, 4.927847, 1.500645], [6.768192, 6.96148, 2.091043], [5.537833, 1.659989, 2.606944], [6.765763, 3.712406, 3.221911], [5.535782, 5.715364, 3.871299], [6.766722, 0.460035, 4.361332], [6.748327, 6.980133, 13.799782], [0.616074, 1.692884, 13.418284], [6.77628, 3.705897, 12.777823], [0.616074, 5.765145, 12.08047], [6.762609, 0.467357, 11.584758], [0.616074, 2.492138, 11.023079], [6.762741, 4.517927, 10.414795], [0.616074, 6.609028, 9.844032], [6.764526, 1.269718, 9.267456], [0.616074, 3.294159, 8.67166], [6.764428, 5.363222, 8.148612], [0.616074, 0.049483, 7.533097], [6.764994, 2.049568, 6.898355], [0.616074, 4.159067, 6.387525], [6.76475, 6.151923, 5.907973], [0.616074, 2.447603, 4.853879]]}}, {"cell": "Σ9(221) tilt boundary with one Mo", "site": "in place of one Ni, 0.1 Å from site 3, with like sites only 2.46 Å apart, 12 neighbours at 2.43–2.85 Å and the next at 3.25", "energy_from_the_grain_eV": -0.199, "dft_version": "0.2.0", "k_mesh": [5, 5, 2], "energy_eV": -560260.5583644697, "stress_GPa": [[0.5806, -0.0, -0.0], [-0.0, -0.7428, 0.2531], [-0.0, 0.2531, -1.4818]], "total_site_moment_bohr_magnetons": 73.12, "start_made_by": "relaxation in the learned potential PET-OMat", "start_angstrom": {"symbols": ["Ni", "Ni", "Ni", "Ni", "Ni", "Ni", "Ni", "Ni", "Ni", "Ni", "Ni", "Ni", "Ni", "Ni", "Ni", "Ni", "Ni", "Ni", "Ni", "Ni", "Ni", "Ni", "Ni", "Ni", "Ni", "Ni", "Ni", "Ni", "Mo", "Ni", "Ni", "Ni", "Ni", "Ni", "Ni", "Ni", "Ni", "Ni", "Ni", "Ni", "Ni", "Ni", "Ni", "Ni", "Ni", "Ni", "Ni", "Ni", "Ni", "Ni", "Ni", "Ni", "Ni", "Ni", "Ni", "Ni", "Ni", "Ni", "Ni", "Ni", "Ni", "Ni", "Ni", "Ni", "Ni", "Ni", "Ni", "Ni", "Ni", "Ni", "Ni", "Ni", "Ni", "Ni", "Ni", "Ni", "Ni", "Ni", "Ni", "Ni", "Ni", "Ni", "Ni", "Ni", "Ni", "Ni", "Ni", "Ni", "Ni", "Ni", "Ni", "Ni", "Ni", "Ni", "Ni", "Ni"], "cell": [[7.378801, 0.0, 0.0], [0.0, 7.378801, 0.0], [0.0, 0.0, 19.057389]], "positions": [[3.077172, 4.944329, 14.381619], [4.305809, 1.282482, 15.43006], [3.076309, 3.268253, 15.932146], [4.30534, 5.393499, 16.417481], [3.076089, 7.392684, 17.057859], [4.305919, 2.070173, 17.681739], [3.075851, 4.14921, 18.194258], [4.30499, 6.180933, 18.78968], [0.616091, 0.833142, 0.327397], [1.845874, 2.922324, 0.88113], [0.617128, 4.962924, 1.471161], [1.845874, 6.981804, 2.072756], [0.618226, 1.680206, 2.581165], [1.845874, 3.753815, 3.19508], [0.617176, 5.746202, 3.868337], [1.845874, 0.488759, 4.357619], [1.845874, 6.93515, 13.92318], [3.07574, 1.672088, 13.389032], [1.845874, 3.671229, 12.753728], [3.07425, 5.729787, 12.14499], [1.845874, 0.417738, 11.643485], [3.07577, 2.456057, 11.021614], [1.845874, 4.483957, 10.426132], [3.075954, 6.562204, 9.886675], [1.845874, 1.22304, 9.30379], [3.072937, 3.252216, 8.65609], [1.845874, 5.329269, 8.165192], [3.091949, -0.001613, 7.583289], [1.845874, 1.968331, 6.843262], [3.080149, 4.176175, 6.384228], [1.845874, 6.179431, 5.915649], [3.094993, 2.477922, 4.805714], [5.535275, 4.949082, 14.383153], [6.76474, 1.282482, 15.43006], [5.535275, 3.268108, 15.929481], [6.765209, 5.393499, 16.417481], [5.535275, 7.392559, 17.059682], [6.764631, 2.070173, 17.681739], [5.535275, 4.149205, 18.19162], [6.76556, 6.180933, 18.78968], [3.075658, 0.833142, 0.327397], [4.305862, 2.922875, 0.881735], [3.07462, 4.962924, 1.471161], [4.304539, 6.986766, 2.080524], [3.073523, 1.680206, 2.581165], [4.312144, 3.765369, 3.189303], [3.074573, 5.746202, 3.868337], [4.309846, 0.481923, 4.349582], [4.304548, 6.940876, 13.90584], [5.535275, 1.669956, 13.386338], [4.306317, 3.671928, 12.755749], [5.535275, 5.740508, 12.149812], [4.303836, 0.425084, 11.620076], [5.535275, 2.456, 11.022272], [4.311436, 4.492893, 10.440102], [5.535275, 6.568096, 9.87811], [4.307753, 1.232961, 9.28806], [5.535275, 3.248048, 8.680415], [4.314756, 5.314262, 8.169557], [5.535275, 0.018242, 7.57253], [4.310664, 2.01593, 6.875389], [5.535275, 4.162024, 6.399503], [4.318477, 6.181344, 5.916546], [5.535275, 2.493132, 4.828697], [0.614576, 4.944329, 14.381619], [1.845874, 1.286556, 15.431609], [0.61544, 3.268253, 15.932146], [1.845874, 5.394327, 16.415423], [0.615659, 7.392684, 17.057859], [1.845874, 2.070742, 17.681687], [0.615898, 4.14921, 18.194258], [1.845874, 6.179071, 18.78546], [5.535275, 0.834547, 0.33227], [6.764687, 2.922875, 0.881735], [5.535275, 4.968185, 1.460899], [6.76601, 6.986766, 2.080524], [5.535275, 1.688645, 2.591697], [6.758405, 3.765369, 3.189303], [5.535275, 5.749493, 3.862116], [6.760703, 0.481923, 4.349582], [6.766001, 6.940876, 13.90584], [0.616008, 1.672088, 13.389032], [6.764232, 3.671928, 12.755749], [0.617498, 5.729787, 12.14499], [6.766713, 0.425084, 11.620076], [0.615978, 2.456057, 11.021614], [6.759113, 4.492893, 10.440102], [0.615794, 6.562204, 9.886675], [6.762796, 1.232961, 9.28806], [0.618811, 3.252216, 8.65609], [6.755794, 5.314262, 8.169557], [0.599799, -0.001613, 7.583289], [6.759885, 2.01593, 6.875389], [0.6116, 4.176175, 6.384228], [6.752073, 6.181344, 5.916546], [0.596756, 2.477922, 4.805714]]}, "relaxed_by_dft_angstrom": {"symbols": ["Ni", "Ni", "Ni", "Ni", "Ni", "Ni", "Ni", "Ni", "Ni", "Ni", "Ni", "Ni", "Ni", "Ni", "Ni", "Ni", "Ni", "Ni", "Ni", "Ni", "Ni", "Ni", "Ni", "Ni", "Ni", "Ni", "Ni", "Ni", "Mo", "Ni", "Ni", "Ni", "Ni", "Ni", "Ni", "Ni", "Ni", "Ni", "Ni", "Ni", "Ni", "Ni", "Ni", "Ni", "Ni", "Ni", "Ni", "Ni", "Ni", "Ni", "Ni", "Ni", "Ni", "Ni", "Ni", "Ni", "Ni", "Ni", "Ni", "Ni", "Ni", "Ni", "Ni", "Ni", "Ni", "Ni", "Ni", "Ni", "Ni", "Ni", "Ni", "Ni", "Ni", "Ni", "Ni", "Ni", "Ni", "Ni", "Ni", "Ni", "Ni", "Ni", "Ni", "Ni", "Ni", "Ni", "Ni", "Ni", "Ni", "Ni", "Ni", "Ni", "Ni", "Ni", "Ni", "Ni"], "cell": [[7.378801, 0.0, 0.0], [0.0, 7.378801, 0.0], [0.0, 0.0, 19.057389]], "positions": [[3.076975, 4.948079, 14.383223], [4.306604, 1.282346, 15.430542], [3.077232, 3.268592, 15.929802], [4.305378, 5.393408, 16.416766], [3.075758, 7.393145, 17.057233], [4.306423, 2.071319, 17.681457], [3.075861, 4.149738, 18.193005], [4.305641, 6.180718, 18.789418], [0.616348, 0.833826, 0.326002], [1.845874, 2.92335, 0.878649], [0.617507, 4.962678, 1.472864], [1.845874, 6.98208, 2.069757], [0.617249, 1.683664, 2.579172], [1.845874, 3.749903, 3.192918], [0.621354, 5.743813, 3.869395], [1.845874, 0.49827, 4.351712], [1.845874, 6.937225, 13.919499], [3.076605, 1.673329, 13.388804], [1.845874, 3.672207, 12.758425], [3.073651, 5.730663, 12.144662], [1.845874, 0.418562, 11.645722], [3.07518, 2.45662, 11.021249], [1.845874, 4.481914, 10.429366], [3.076097, 6.562509, 9.890538], [1.845874, 1.221124, 9.307759], [3.069587, 3.255232, 8.661505], [1.845874, 5.334921, 8.170951], [3.103869, -0.015147, 7.589831], [1.845874, 1.931488, 6.814481], [3.080055, 4.182293, 6.393479], [1.845874, 6.191558, 5.917758], [3.101134, 2.489697, 4.80596], [5.535275, 4.950139, 14.382404], [6.763945, 1.282346, 15.430542], [5.535275, 3.269363, 15.927676], [6.765171, 5.393408, 16.416766], [5.535275, 7.392828, 17.059554], [6.764126, 2.071319, 17.681457], [5.535275, 4.149282, 18.190683], [6.764909, 6.180718, 18.789418], [3.0754, 0.833826, 0.326002], [4.305619, 2.923785, 0.881026], [3.074242, 4.962678, 1.472864], [4.302645, 6.988029, 2.080018], [3.074499, 1.683664, 2.579172], [4.318644, 3.766613, 3.186494], [3.070395, 5.743813, 3.869395], [4.306317, 0.480665, 4.350214], [4.304658, 6.941647, 13.90426], [5.535275, 1.673415, 13.387849], [4.304958, 3.674248, 12.756152], [5.535275, 5.739446, 12.147493], [4.304, 0.426618, 11.623071], [5.535275, 2.456444, 11.022723], [4.312068, 4.493043, 10.442245], [5.535275, 6.568347, 9.877099], [4.310856, 1.232373, 9.288367], [5.535275, 3.249257, 8.679021], [4.318283, 5.308431, 8.171297], [5.535275, 0.013053, 7.567864], [4.313443, 2.017981, 6.879828], [5.535275, 4.154523, 6.396671], [4.318937, 6.173994, 5.912652], [5.535275, 2.481172, 4.830389], [0.614773, 4.948079, 14.383223], [1.845874, 1.287049, 15.430848], [0.614516, 3.268592, 15.929802], [1.845874, 5.393733, 16.416927], [0.615991, 7.393145, 17.057233], [1.845874, 2.071272, 17.680487], [0.615888, 4.149738, 18.193005], [1.845874, 6.178205, 18.785051], [5.535275, 0.833955, 0.330383], [6.76493, 2.923785, 0.881026], [5.535275, 4.969565, 1.459901], [6.767904, 6.988029, 2.080018], [5.535275, 1.68811, 2.589303], [6.751905, 3.766613, 3.186494], [5.535275, 5.753884, 3.857386], [6.764232, 0.480665, 4.350214], [6.765892, 6.941647, 13.90426], [0.615143, 1.673329, 13.388804], [6.765591, 3.674248, 12.756152], [0.618097, 5.730663, 12.144662], [6.76655, 0.426618, 11.623071], [0.616569, 2.45662, 11.021249], [6.758481, 4.493043, 10.442245], [0.615651, 6.562509, 9.890538], [6.759693, 1.232373, 9.288367], [0.622162, 3.255232, 8.661505], [6.752266, 5.308431, 8.171297], [0.587879, -0.015147, 7.589831], [6.757106, 2.017981, 6.879828], [0.611694, 4.182293, 6.393479], [6.751612, 6.173994, 5.912652], [0.590614, 2.489697, 4.80596]]}}, {"cell": "Σ9(221) tilt boundary with one Mo", "site": "in place of one Ni, 0.1 Å from site 6, with like sites only 2.45 Å apart, 12 neighbours at 2.46–2.56 Å and the next at 3.40", "energy_from_the_grain_eV": -0.189, "dft_version": "0.2.0", "k_mesh": [5, 5, 2], "energy_eV": -560260.5531990984, "stress_GPa": [[0.5191, -0.0, -0.0], [-0.0, -1.0121, 0.189], [-0.0, 0.189, -1.2252]], "total_site_moment_bohr_magnetons": 72.95, "start_made_by": "relaxation in the learned potential PET-OMat", "start_angstrom": {"symbols": ["Ni", "Ni", "Ni", "Ni", "Ni", "Ni", "Ni", "Ni", "Ni", "Ni", "Ni", "Ni", "Ni", "Ni", "Ni", "Ni", "Ni", "Ni", "Ni", "Ni", "Ni", "Ni", "Ni", "Ni", "Ni", "Ni", "Ni", "Ni", "Ni", "Ni", "Ni", "Ni", "Ni", "Ni", "Ni", "Ni", "Ni", "Ni", "Ni", "Ni", "Ni", "Ni", "Ni", "Ni", "Ni", "Ni", "Ni", "Ni", "Ni", "Ni", "Ni", "Ni", "Mo", "Ni", "Ni", "Ni", "Ni", "Ni", "Ni", "Ni", "Ni", "Ni", "Ni", "Ni", "Ni", "Ni", "Ni", "Ni", "Ni", "Ni", "Ni", "Ni", "Ni", "Ni", "Ni", "Ni", "Ni", "Ni", "Ni", "Ni", "Ni", "Ni", "Ni", "Ni", "Ni", "Ni", "Ni", "Ni", "Ni", "Ni", "Ni", "Ni", "Ni", "Ni", "Ni", "Ni"], "cell": [[7.378801, 0.0, 0.0], [0.0, 7.378801, 0.0], [0.0, 0.0, 19.057389]], "positions": [[3.070332, 4.930243, 14.380754], [4.305475, 1.272381, 15.462865], [3.072098, 3.249844, 15.938521], [4.305475, 5.359268, 16.429467], [3.077997, 7.363874, 17.073316], [4.305475, 2.052255, 17.697699], [3.074817, 4.125441, 18.20868], [4.305475, 6.152817, 18.805904], [0.616074, 0.811408, 0.340367], [1.845493, 2.897211, 0.892652], [0.616074, 4.931822, 1.485538], [1.845882, 6.961582, 2.084686], [0.616074, 1.659734, 2.598547], [1.845097, 3.718943, 3.218061], [0.616074, 5.718262, 3.859529], [1.846238, 0.459693, 4.352377], [1.849984, 6.949246, 13.8915], [3.065046, 1.736637, 13.427545], [1.827209, 3.689104, 12.738277], [3.069284, 5.736884, 12.131397], [1.844136, 0.460745, 11.617549], [3.065539, 2.503755, 11.00191], [1.83441, 4.5419, 10.402156], [3.071669, 6.605383, 9.854064], [1.843275, 1.265774, 9.263253], [3.074801, 3.298588, 8.659595], [1.83765, 5.357477, 8.129929], [3.075471, 0.046254, 7.530185], [1.847546, 2.046006, 6.893819], [3.076645, 4.160054, 6.377849], [1.845795, 6.152456, 5.898737], [3.072513, 2.450807, 4.845253], [5.540617, 4.930243, 14.380754], [6.769799, 1.247922, 15.452631], [5.538852, 3.249844, 15.938521], [6.764827, 5.369362, 16.425236], [5.532952, 7.363874, 17.073316], [6.766801, 2.049355, 17.689616], [5.536132, 4.125441, 18.20868], [6.764466, 6.152492, 18.805556], [3.075271, 0.811523, 0.339661], [4.305475, 2.8978, 0.897102], [3.075596, 4.932751, 1.488485], [4.305475, 6.962864, 2.085964], [3.075372, 1.659851, 2.599178], [4.305475, 3.719268, 3.219065], [3.076225, 5.71842, 3.861729], [4.305475, 0.46343, 4.357029], [4.305475, 6.936034, 13.95171], [5.545904, 1.736637, 13.427545], [4.305475, 3.698775, 12.732108], [5.541665, 5.736884, 12.131397], [4.305475, 0.465343, 11.669497], [5.54541, 2.503755, 11.00191], [4.305475, 4.527713, 10.404092], [5.53928, 6.605383, 9.854064], [4.305475, 1.272496, 9.258337], [5.536149, 3.298588, 8.659595], [4.305475, 5.366902, 8.142682], [5.535478, 0.046254, 7.530185], [4.305475, 2.048885, 6.875486], [5.534305, 4.160054, 6.377849], [4.305475, 6.153491, 5.901416], [5.538436, 2.450807, 4.845253], [0.616074, 4.959911, 14.37697], [1.841151, 1.247922, 15.452631], [0.616074, 3.251672, 15.916695], [1.846123, 5.369362, 16.425236], [0.616074, 7.361924, 17.081875], [1.844148, 2.049355, 17.689616], [0.616074, 4.124438, 18.199455], [1.846483, 6.152492, 18.805556], [5.535678, 0.811523, 0.339661], [6.765456, 2.897211, 0.892652], [5.535354, 4.932751, 1.488485], [6.765067, 6.961582, 2.084686], [5.535577, 1.659851, 2.599178], [6.765852, 3.718943, 3.218061], [5.534725, 5.71842, 3.861729], [6.764712, 0.459693, 4.352377], [6.760965, 6.949246, 13.8915], [0.616074, 1.687844, 13.403801], [6.78374, 3.689104, 12.738277], [0.616074, 5.7596, 12.124183], [6.766814, 0.460745, 11.617549], [0.616074, 2.491925, 11.000443], [6.77654, 4.5419, 10.402156], [0.616074, 6.616029, 9.849174], [6.767674, 1.265774, 9.263253], [0.616074, 3.295081, 8.661541], [6.7733, 5.357477, 8.129929], [0.616074, 0.047218, 7.527525], [6.763403, 2.046006, 6.893819], [0.616074, 4.153818, 6.366154], [6.765155, 6.152456, 5.898737], [0.616074, 2.443964, 4.847245]]}, "relaxed_by_dft_angstrom": {"symbols": ["Ni", "Ni", "Ni", "Ni", "Ni", "Ni", "Ni", "Ni", "Ni", "Ni", "Ni", "Ni", "Ni", "Ni", "Ni", "Ni", "Ni", "Ni", "Ni", "Ni", "Ni", "Ni", "Ni", "Ni", "Ni", "Ni", "Ni", "Ni", "Ni", "Ni", "Ni", "Ni", "Ni", "Ni", "Ni", "Ni", "Ni", "Ni", "Ni", "Ni", "Ni", "Ni", "Ni", "Ni", "Ni", "Ni", "Ni", "Ni", "Ni", "Ni", "Ni", "Ni", "Mo", "Ni", "Ni", "Ni", "Ni", "Ni", "Ni", "Ni", "Ni", "Ni", "Ni", "Ni", "Ni", "Ni", "Ni", "Ni", "Ni", "Ni", "Ni", "Ni", "Ni", "Ni", "Ni", "Ni", "Ni", "Ni", "Ni", "Ni", "Ni", "Ni", "Ni", "Ni", "Ni", "Ni", "Ni", "Ni", "Ni", "Ni", "Ni", "Ni", "Ni", "Ni", "Ni", "Ni"], "cell": [[7.378801, 0.0, 0.0], [0.0, 7.378801, 0.0], [0.0, 0.0, 19.057389]], "positions": [[3.071728, 4.934298, 14.380423], [4.305475, 1.26963, 15.456633], [3.070826, 3.247003, 15.932598], [4.305475, 5.356934, 16.429996], [3.078574, 7.363959, 17.074206], [4.305475, 2.052812, 17.694751], [3.07393, 4.124203, 18.205792], [4.305475, 6.15108, 18.805238], [0.616074, 0.810412, 0.339834], [1.845055, 2.896482, 0.892718], [0.616074, 4.931884, 1.485979], [1.846248, 6.961307, 2.084532], [0.616074, 1.659365, 2.598672], [1.845514, 3.71922, 3.21811], [0.616074, 5.7181, 3.859235], [1.845643, 0.461083, 4.353094], [1.84926, 6.946386, 13.899426], [3.055781, 1.750023, 13.43978], [1.824594, 3.690299, 12.740662], [3.063559, 5.734267, 12.129046], [1.840694, 0.461033, 11.614564], [3.060057, 2.507616, 11.001402], [1.832943, 4.542549, 10.404273], [3.069384, 6.602106, 9.849665], [1.839825, 1.266407, 9.258898], [3.075468, 3.297483, 8.659756], [1.836542, 5.354979, 8.130955], [3.076022, 0.044724, 7.530789], [1.84793, 2.044257, 6.891245], [3.07701, 4.160543, 6.380732], [1.846866, 6.152043, 5.897439], [3.073645, 2.451569, 4.845286], [5.539221, 4.934298, 14.380423], [6.771807, 1.245484, 15.451879], [5.540123, 3.247003, 15.932598], [6.763735, 5.368487, 16.424501], [5.532375, 7.363959, 17.074206], [6.766674, 2.048973, 17.688676], [5.537019, 4.124203, 18.205792], [6.7644, 6.151704, 18.804339], [3.075554, 0.810773, 0.338466], [4.305475, 2.897509, 0.894618], [3.075157, 4.932099, 1.48714], [4.305475, 6.962907, 2.085499], [3.075385, 1.659602, 2.59922], [4.305475, 3.719682, 3.218377], [3.076607, 5.718767, 3.860965], [4.305475, 0.462819, 4.357778], [4.305475, 6.930309, 13.963004], [5.555169, 1.750023, 13.43978], [4.305475, 3.704963, 12.734905], [5.547391, 5.734267, 12.129046], [4.305475, 0.473542, 11.678103], [5.550892, 2.507616, 11.001402], [4.305475, 4.520145, 10.404348], [5.541566, 6.602106, 9.849665], [4.305475, 1.272596, 9.248465], [5.535481, 3.297483, 8.659756], [4.305475, 5.36856, 8.145183], [5.534927, 0.044724, 7.530789], [4.305475, 2.049121, 6.87186], [5.533939, 4.160543, 6.380732], [4.305475, 6.151805, 5.90023], [5.537304, 2.451569, 4.845286], [0.616074, 4.959759, 14.377565], [1.839142, 1.245484, 15.451879], [0.616074, 3.251055, 15.915279], [1.847215, 5.368487, 16.424501], [0.616074, 7.361321, 17.082232], [1.844275, 2.048973, 17.688676], [0.616074, 4.124321, 18.199663], [1.846549, 6.151704, 18.804339], [5.535396, 0.810773, 0.338466], [6.765894, 2.896482, 0.892718], [5.535792, 4.932099, 1.48714], [6.764701, 6.961307, 2.084532], [5.535564, 1.659602, 2.59922], [6.765435, 3.71922, 3.21811], [5.534342, 5.718767, 3.860965], [6.765307, 0.461083, 4.353094], [6.76169, 6.946386, 13.899426], [0.616074, 1.690174, 13.402273], [6.786356, 3.690299, 12.740662], [0.616074, 5.763144, 12.127202], [6.770255, 0.461033, 11.614564], [0.616074, 2.49111, 11.001232], [6.778007, 4.542549, 10.404273], [0.616074, 6.613911, 9.852623], [6.771124, 1.266407, 9.258898], [0.616074, 3.296553, 8.66141], [6.774407, 5.354979, 8.130955], [0.616074, 0.044426, 7.526921], [6.763019, 2.044257, 6.891245], [0.616074, 4.15658, 6.37065], [6.764084, 6.152043, 5.897439], [0.616074, 2.447543, 4.846867]]}}, {"cell": "clean Σ5(100) twist boundary", "dft_version": "0.2.0", "k_mesh": [4, 4, 2], "energy_eV": -584519.1276178955, "stress_GPa": [[1.8382, 0.0, -0.0], [0.0, 1.8382, -0.0], [-0.0, -0.0, 0.2944]], "total_site_moment_bohr_magnetons": 81.76, "start_made_by": "relaxation in the learned potential PET-OMat", "start_angstrom": {"symbols": ["Ni", "Ni", "Ni", "Ni", "Ni", "Ni", "Ni", "Ni", "Ni", "Ni", "Ni", "Ni", "Ni", "Ni", "Ni", "Ni", "Ni", "Ni", "Ni", "Ni", "Ni", "Ni", "Ni", "Ni", "Ni", "Ni", "Ni", "Ni", "Ni", "Ni", "Ni", "Ni", "Ni", "Ni", "Ni", "Ni", "Ni", "Ni", "Ni", "Ni", "Ni", "Ni", "Ni", "Ni", "Ni", "Ni", "Ni", "Ni", "Ni", "Ni", "Ni", "Ni", "Ni", "Ni", "Ni", "Ni", "Ni", "Ni", "Ni", "Ni", "Ni", "Ni", "Ni", "Ni", "Ni", "Ni", "Ni", "Ni", "Ni", "Ni", "Ni", "Ni", "Ni", "Ni", "Ni", "Ni", "Ni", "Ni", "Ni", "Ni", "Ni", "Ni", "Ni", "Ni", "Ni", "Ni", "Ni", "Ni", "Ni", "Ni", "Ni", "Ni", "Ni", "Ni", "Ni", "Ni", "Ni", "Ni", "Ni", "Ni"], "cell": [[7.378801, -2.4596, 0.0], [2.4596, 7.378801, 0.0], [0.0, 0.0, 17.910358]], "positions": [[7.440753, 2.481685, 14.490384], [2.401467, 2.464454, 14.490384], [2.470125, 4.872627, 14.490384], [4.92111, 2.47307, 14.270208], [7.372094, 0.073512, 14.490384], [8.627154, 3.716359, 16.165516], [3.704799, 3.686226, 16.165516], [6.13742, 1.259913, 16.165516], [1.215066, 1.22978, 16.165516], [8.61051, 1.243269, 16.227133], [7.38071, -2.446131, 0.010575], [7.368825, 0.003515, 0.010575], [7.370756, 2.484954, 0.010575], [2.471463, 2.461185, 0.010575], [2.473394, 4.942624, 0.010575], [1.215066, 1.22978, 1.765991], [8.61051, 1.243269, 1.704374], [8.627154, 3.716359, 1.765991], [3.704799, 3.686226, 1.765991], [6.13742, 1.259913, 1.765991], [2.401467, 2.464454, 3.441123], [2.470125, 4.872627, 3.441123], [7.38071, -2.446131, 3.661299], [7.372094, 0.073512, 3.441123], [7.440753, 2.481685, 3.441123], [2.750388, 5.713415, 12.396301], [7.091832, -0.767276, 12.396301], [6.599965, 2.761948, 12.396301], [8.61051, 1.243269, 12.616478], [3.242254, 2.184191, 12.396301], [6.909568, 1.00253, 10.72117], [1.472448, 2.001927, 10.72117], [8.369771, 2.944212, 10.72117], [2.932652, 3.943609, 10.72117], [7.38071, -2.446131, 10.659552], [8.61051, 1.243269, 8.965753], [3.184296, 2.223574, 8.965753], [2.711005, 5.655456, 8.965753], [7.131214, -0.709317, 8.965753], [6.657924, 2.722565, 8.965753], [2.932652, 3.943609, 7.210337], [4.92111, 2.47307, 7.271954], [6.909568, 1.00253, 7.210337], [1.472448, 2.001927, 7.210337], [8.369771, 2.944212, 7.210337], [7.091832, -0.767276, 5.535205], [6.599965, 2.761948, 5.535205], [8.61051, 1.243269, 5.315029], [3.242254, 2.184191, 5.535205], [2.750388, 5.713415, 5.535205], [2.521552, 0.022085, 14.490384], [7.320667, 4.924054, 14.490384], [4.929725, -0.046574, 14.490384], [7.38071, -2.446131, 14.270208], [4.912494, 4.992713, 14.490384], [3.707953, 1.256759, 16.165516], [6.164399, -1.232974, 16.165516], [3.67782, 6.179113, 16.165516], [6.134266, 3.68938, 16.165516], [3.69131, -1.216331, 16.227133], [4.92111, 2.47307, 0.010575], [4.909225, 4.922716, 0.010575], [2.451556, 0.025354, 0.010575], [7.390664, 4.920785, 0.010575], [4.932995, 0.023423, 0.010575], [6.134266, 3.68938, 1.765991], [3.69131, -1.216331, 1.704374], [3.707953, 1.256759, 1.765991], [6.164399, -1.232974, 1.765991], [3.67782, 6.179113, 1.765991], [7.320667, 4.924054, 3.441123], [4.929725, -0.046574, 3.441123], [4.92111, 2.47307, 3.661299], [4.912494, 4.992713, 3.441123], [2.521552, 0.022085, 3.441123], [5.209988, 0.794214, 12.396301], [4.632232, 4.151925, 12.396301], [1.680764, 0.302347, 12.396301], [3.69131, -1.216331, 12.616478], [8.161455, 4.643792, 12.396301], [4.449968, 5.921731, 10.72117], [6.391649, 4.461528, 10.72117], [3.450571, 0.484611, 10.72117], [5.392252, -0.975592, 10.72117], [4.92111, 2.47307, 10.659552], [3.69131, -1.216331, 8.965753], [8.103496, 4.683174, 8.965753], [5.170605, 0.736255, 8.965753], [4.671614, 4.209884, 8.965753], [1.738723, 0.262965, 8.965753], [5.392252, -0.975592, 7.210337], [7.38071, -2.446131, 7.271954], [4.449968, 5.921731, 7.210337], [6.391649, 4.461528, 7.210337], [3.450571, 0.484611, 7.210337], [4.632232, 4.151925, 5.535205], [1.680764, 0.302347, 5.535205], [3.69131, -1.216331, 5.315029], [8.161455, 4.643792, 5.535205], [5.209988, 0.794214, 5.535205]]}, "relaxed_by_dft_angstrom": {"symbols": ["Ni", "Ni", "Ni", "Ni", "Ni", "Ni", "Ni", "Ni", "Ni", "Ni", "Ni", "Ni", "Ni", "Ni", "Ni", "Ni", "Ni", "Ni", "Ni", "Ni", "Ni", "Ni", "Ni", "Ni", "Ni", "Ni", "Ni", "Ni", "Ni", "Ni", "Ni", "Ni", "Ni", "Ni", "Ni", "Ni", "Ni", "Ni", "Ni", "Ni", "Ni", "Ni", "Ni", "Ni", "Ni", "Ni", "Ni", "Ni", "Ni", "Ni", "Ni", "Ni", "Ni", "Ni", "Ni", "Ni", "Ni", "Ni", "Ni", "Ni", "Ni", "Ni", "Ni", "Ni", "Ni", "Ni", "Ni", "Ni", "Ni", "Ni", "Ni", "Ni", "Ni", "Ni", "Ni", "Ni", "Ni", "Ni", "Ni", "Ni", "Ni", "Ni", "Ni", "Ni", "Ni", "Ni", "Ni", "Ni", "Ni", "Ni", "Ni", "Ni", "Ni", "Ni", "Ni", "Ni", "Ni", "Ni", "Ni", "Ni"], "cell": [[7.378801, -2.4596, 0.0], [2.4596, 7.378801, 0.0], [0.0, 0.0, 17.910358]], "positions": [[7.438631, 2.476388, 14.48722], [2.403589, 2.469751, 14.48722], [2.464828, 4.874749, 14.48722], [4.92111, 2.47307, 14.270593], [7.377391, 0.07139, 14.48722], [8.626785, 3.713868, 16.164908], [3.702307, 3.686595, 16.164908], [6.139912, 1.259544, 16.164908], [1.215434, 1.232271, 16.164908], [8.61051, 1.24327, 16.226609], [7.38071, -2.446131, 0.010574], [7.368129, 0.004478, 0.010574], [7.371718, 2.485651, 0.010574], [2.470501, 2.460488, 0.010574], [2.474091, 4.941661, 0.010574], [1.215434, 1.232271, 1.766598], [8.61051, 1.24327, 1.704898], [8.626785, 3.713868, 1.766598], [3.702307, 3.686595, 1.766598], [6.139912, 1.259544, 1.766598], [2.403589, 2.469751, 3.444287], [2.464828, 4.874749, 3.444287], [7.38071, -2.446131, 3.660914], [7.377391, 0.07139, 3.444287], [7.438631, 2.476388, 3.444287], [2.744877, 5.714895, 12.399466], [7.097343, -0.768756, 12.399466], [6.598485, 2.756437, 12.399466], [8.61051, 1.24327, 12.616093], [3.243735, 2.189702, 12.399466], [6.907353, 1.003731, 10.721777], [1.471248, 1.999712, 10.721777], [8.370971, 2.946427, 10.721777], [2.934866, 3.942408, 10.721777], [7.38071, -2.446131, 10.660077], [8.61051, 1.24327, 8.965753], [3.184647, 2.222439, 8.965753], [2.71214, 5.655807, 8.965753], [7.13008, -0.709668, 8.965753], [6.657572, 2.7237, 8.965753], [2.934866, 3.942408, 7.209729], [4.92111, 2.47307, 7.27143], [6.907353, 1.003731, 7.209729], [1.471248, 1.999712, 7.209729], [8.370971, 2.946427, 7.209729], [7.097343, -0.768756, 5.532041], [6.598485, 2.756437, 5.532041], [8.61051, 1.24327, 5.315414], [3.243735, 2.189702, 5.532041], [2.744877, 5.714895, 5.532041], [2.51943, 0.016788, 14.48722], [7.322789, 4.929351, 14.48722], [4.924429, -0.044452, 14.48722], [7.38071, -2.446131, 14.270593], [4.917791, 4.990591, 14.48722], [3.707585, 1.254267, 16.164908], [6.161908, -1.232606, 16.164908], [3.680312, 6.178745, 16.164908], [6.134635, 3.691872, 16.164908], [3.69131, -1.216331, 16.226609], [4.92111, 2.47307, 0.010574], [4.908528, 4.923678, 0.010574], [2.452518, 0.026051, 0.010574], [7.389702, 4.920088, 0.010574], [4.933691, 0.022461, 0.010574], [6.134635, 3.691872, 1.766598], [3.69131, -1.216331, 1.704898], [3.707585, 1.254267, 1.766598], [6.161908, -1.232606, 1.766598], [3.680312, 6.178745, 1.766598], [7.322789, 4.929351, 3.444287], [4.924429, -0.044452, 3.444287], [4.92111, 2.47307, 3.660914], [4.917791, 4.990591, 3.444287], [2.51943, 0.016788, 3.444287], [5.204477, 0.795695, 12.399466], [4.637742, 4.150444, 12.399466], [1.679284, 0.296837, 12.399466], [3.69131, -1.216331, 12.616093], [8.162935, 4.649302, 12.399466], [4.447753, 5.922931, 10.721777], [6.390448, 4.459313, 10.721777], [3.451771, 0.486826, 10.721777], [5.394467, -0.976792, 10.721777], [4.92111, 2.47307, 10.660077], [3.69131, -1.216331, 8.965753], [8.103848, 4.68204, 8.965753], [5.17174, 0.736607, 8.965753], [4.670479, 4.209532, 8.965753], [1.738372, 0.264099, 8.965753], [5.394467, -0.976792, 7.209729], [7.38071, -2.446131, 7.27143], [4.447753, 5.922931, 7.209729], [6.390448, 4.459313, 7.209729], [3.451771, 0.486826, 7.209729], [4.637742, 4.150444, 5.532041], [1.679284, 0.296837, 5.532041], [3.69131, -1.216331, 5.315414], [8.162935, 4.649302, 5.532041], [5.204477, 0.795695, 5.532041]]}}, {"cell": "Σ5(100) twist boundary with one Mo", "site": "in place of one Ni, 0.0 Å from site 2, 12 neighbours at 2.55–2.58 Å and the next at 3.41", "energy_from_the_grain_eV": -0.257, "dft_version": "0.2.0", "k_mesh": [4, 4, 2], "energy_eV": -583641.2376390346, "stress_GPa": [[1.2754, -0.0, -0.0], [-0.0, 1.2754, 0.0], [-0.0, 0.0, -0.5505]], "total_site_moment_bohr_magnetons": 78.35, "start_made_by": "relaxation in the learned potential PET-OMat", "start_angstrom": {"symbols": ["Ni", "Ni", "Ni", "Mo", "Ni", "Ni", "Ni", "Ni", "Ni", "Ni", "Ni", "Ni", "Ni", "Ni", "Ni", "Ni", "Ni", "Ni", "Ni", "Ni", "Ni", "Ni", "Ni", "Ni", "Ni", "Ni", "Ni", "Ni", "Ni", "Ni", "Ni", "Ni", "Ni", "Ni", "Ni", "Ni", "Ni", "Ni", "Ni", "Ni", "Ni", "Ni", "Ni", "Ni", "Ni", "Ni", "Ni", "Ni", "Ni", "Ni", "Ni", "Ni", "Ni", "Ni", "Ni", "Ni", "Ni", "Ni", "Ni", "Ni", "Ni", "Ni", "Ni", "Ni", "Ni", "Ni", "Ni", "Ni", "Ni", "Ni", "Ni", "Ni", "Ni", "Ni", "Ni", "Ni", "Ni", "Ni", "Ni", "Ni", "Ni", "Ni", "Ni", "Ni", "Ni", "Ni", "Ni", "Ni", "Ni", "Ni", "Ni", "Ni", "Ni", "Ni", "Ni", "Ni", "Ni", "Ni", "Ni", "Ni"], "cell": [[7.378801, -2.4596, 0.0], [2.4596, 7.378801, 0.0], [0.0, 0.0, 17.910358]], "positions": [[7.455199, 2.464976, 14.502345], [2.388455, 2.488101, 14.502345], [2.498477, 4.876566, 14.482851], [4.921827, 2.476538, 14.291055], [7.345176, 0.07651, 14.482851], [8.637185, 3.713448, 16.174947], [3.701849, 3.697575, 16.192313], [6.141805, 1.255501, 16.192313], [1.206468, 1.239629, 16.174947], [8.611227, 1.246738, 16.242109], [7.381427, -2.442662, 0.02551], [7.375319, -0.001797, 0.032919], [7.376543, 2.488862, 0.02755], [2.467111, 2.464214, 0.02755], [2.468336, 4.954874, 0.032919], [1.21953, 1.231012, 1.784503], [8.611227, 1.246738, 1.717325], [8.624123, 3.722064, 1.784503], [3.701907, 3.689722, 1.776484], [6.141747, 1.263354, 1.776484], [2.405827, 2.47287, 3.452846], [2.464745, 4.876802, 3.453067], [7.381427, -2.442662, 3.673424], [7.378908, 0.076275, 3.453067], [7.437827, 2.480206, 3.452846], [2.74849, 5.720181, 12.391751], [7.095163, -0.767104, 12.391751], [6.606109, 2.760991, 12.389621], [8.611227, 1.246738, 12.612783], [3.237546, 2.192085, 12.389621], [6.908764, 1.006726, 10.713647], [1.458163, 2.002152, 10.706441], [8.385491, 2.950924, 10.706441], [2.934889, 3.94635, 10.713647], [7.381427, -2.442662, 10.651319], [8.611227, 1.246738, 8.962149], [3.185581, 2.227017, 8.964921], [2.718704, 5.659846, 8.956457], [7.12495, -0.70677, 8.956457], [6.658072, 2.72606, 8.964921], [2.936155, 3.944869, 7.209889], [4.921827, 2.476538, 7.273352], [6.907498, 1.008208, 7.209889], [1.472089, 2.004349, 7.20987], [8.371564, 2.948728, 7.20987], [7.097005, -0.764807, 5.536206], [6.59818, 2.759754, 5.536358], [8.611227, 1.246738, 5.320421], [3.245475, 2.193322, 5.536358], [2.746649, 5.717883, 5.536206], [2.521799, 0.053188, 14.482851], [7.321855, 4.899888, 14.482851], [4.910265, -0.056834, 14.502345], [7.381427, -2.442662, 14.2729], [4.93339, 5.00991, 14.502345], [3.700791, 1.25656, 16.192313], [6.158735, -1.238821, 16.174947], [3.684918, 6.191897, 16.174947], [6.142864, 3.696516, 16.192313], [3.692027, -1.212862, 16.242109], [4.921827, 2.476538, 0.031839], [4.909503, 4.931254, 0.02755], [2.44349, 0.023047, 0.032919], [7.400164, 4.930029, 0.032919], [4.93415, 0.021822, 0.02755], [6.135011, 3.696458, 1.776484], [3.692027, -1.212862, 1.717325], [3.708644, 1.256618, 1.776484], [6.167352, -1.225759, 1.784503], [3.676302, 6.178836, 1.784503], [7.32209, 4.93362, 3.453067], [4.925496, -0.039462, 3.452846], [4.921827, 2.476538, 3.667607], [4.918159, 4.992538, 3.452846], [2.521564, 0.019456, 3.453067], [5.20628, 0.792257, 12.389621], [4.637374, 4.160819, 12.389621], [1.678183, 0.303203, 12.391751], [3.692027, -1.212862, 12.612783], [8.165469, 4.649874, 12.391751], [4.447442, 5.940202, 10.706441], [6.391639, 4.463476, 10.713647], [3.452014, 0.489601, 10.713647], [5.396213, -0.987126, 10.706441], [4.921827, 2.476538, 10.653034], [3.692027, -1.212862, 8.962149], [8.105136, 4.679662, 8.956457], [5.171348, 0.740293, 8.964921], [4.672305, 4.212783, 8.964921], [1.738519, 0.273414, 8.956457], [5.394016, -0.973199, 7.20987], [7.381427, -2.442662, 7.26818], [4.449638, 5.926276, 7.20987], [6.390157, 4.462209, 7.209889], [3.453495, 0.490867, 7.209889], [4.638611, 4.15289, 5.536358], [1.680481, 0.301362, 5.536206], [3.692027, -1.212862, 5.320421], [8.163172, 4.651715, 5.536206], [5.205043, 0.800186, 5.536358]]}, "relaxed_by_dft_angstrom": {"symbols": ["Ni", "Ni", "Ni", "Mo", "Ni", "Ni", "Ni", "Ni", "Ni", "Ni", "Ni", "Ni", "Ni", "Ni", "Ni", "Ni", "Ni", "Ni", "Ni", "Ni", "Ni", "Ni", "Ni", "Ni", "Ni", "Ni", "Ni", "Ni", "Ni", "Ni", "Ni", "Ni", "Ni", "Ni", "Ni", "Ni", "Ni", "Ni", "Ni", "Ni", "Ni", "Ni", "Ni", "Ni", "Ni", "Ni", "Ni", "Ni", "Ni", "Ni", "Ni", "Ni", "Ni", "Ni", "Ni", "Ni", "Ni", "Ni", "Ni", "Ni", "Ni", "Ni", "Ni", "Ni", "Ni", "Ni", "Ni", "Ni", "Ni", "Ni", "Ni", "Ni", "Ni", "Ni", "Ni", "Ni", "Ni", "Ni", "Ni", "Ni", "Ni", "Ni", "Ni", "Ni", "Ni", "Ni", "Ni", "Ni", "Ni", "Ni", "Ni", "Ni", "Ni", "Ni", "Ni", "Ni", "Ni", "Ni", "Ni", "Ni"], "cell": [[7.378801, -2.4596, 0.0], [2.4596, 7.378801, 0.0], [0.0, 0.0, 17.910358]], "positions": [[7.463913, 2.466807, 14.500554], [2.379741, 2.486269, 14.500554], [2.508658, 4.873404, 14.484881], [4.921827, 2.476538, 14.288981], [7.334995, 0.079672, 14.484881], [8.63798, 3.715098, 16.176575], [3.697753, 3.703151, 16.198842], [6.145901, 1.249925, 16.198842], [1.205674, 1.237979, 16.176575], [8.611227, 1.246738, 16.241809], [7.381427, -2.442662, 0.026031], [7.377365, -0.002562, 0.036171], [7.376331, 2.489012, 0.027744], [2.467323, 2.464064, 0.027744], [2.466288, 4.955638, 0.036171], [1.219278, 1.231546, 1.783117], [8.611227, 1.246738, 1.716082], [8.624376, 3.721531, 1.783117], [3.701625, 3.689205, 1.778005], [6.142029, 1.263872, 1.778005], [2.404173, 2.472452, 3.453609], [2.46501, 4.87642, 3.452984], [7.381427, -2.442662, 3.672538], [7.378644, 0.076656, 3.452984], [7.439481, 2.480625, 3.453609], [2.740118, 5.717033, 12.392332], [7.103536, -0.763956, 12.392332], [6.609656, 2.759201, 12.380112], [8.611227, 1.246738, 12.614461], [3.233997, 2.193876, 12.380112], [6.911457, 1.004068, 10.711367], [1.456865, 1.99965, 10.705245], [8.386789, 2.953427, 10.705245], [2.932196, 3.949008, 10.711367], [7.381427, -2.442662, 10.653627], [8.611227, 1.246738, 8.962374], [3.184577, 2.226736, 8.965237], [2.716788, 5.659296, 8.956549], [7.126866, -0.706219, 8.956549], [6.659076, 2.72634, 8.965237], [2.935419, 3.945363, 7.209543], [4.921827, 2.476538, 7.274139], [6.908235, 1.007714, 7.209543], [1.472315, 2.004233, 7.209281], [8.371339, 2.948844, 7.209281], [7.096528, -0.764523, 5.535776], [6.597557, 2.760357, 5.536185], [8.611227, 1.246738, 5.320709], [3.246096, 2.192719, 5.536185], [2.747125, 5.717599, 5.535776], [2.524961, 0.06337, 14.484881], [7.318693, 4.889707, 14.484881], [4.912096, -0.065548, 14.500554], [7.381427, -2.442662, 14.272755], [4.931558, 5.018624, 14.500554], [3.695214, 1.252464, 16.198842], [6.160386, -1.239615, 16.176575], [3.683267, 6.192691, 16.176575], [6.14844, 3.700612, 16.198842], [3.692027, -1.212862, 16.241809], [4.921827, 2.476538, 0.033527], [4.909353, 4.931042, 0.027744], [2.442727, 0.021, 0.036171], [7.400927, 4.932077, 0.036171], [4.934301, 0.022035, 0.027744], [6.134493, 3.69674, 1.778005], [3.692027, -1.212862, 1.716082], [3.70916, 1.256336, 1.778005], [6.166819, -1.226011, 1.783117], [3.676835, 6.179087, 1.783117], [7.321709, 4.933355, 3.452984], [4.925913, -0.041116, 3.453609], [4.921827, 2.476538, 3.668738], [4.91774, 4.994192, 3.453609], [2.521945, 0.019721, 3.452984], [5.204489, 0.788709, 12.380112], [4.639164, 4.164368, 12.380112], [1.681332, 0.294829, 12.392332], [3.692027, -1.212862, 12.614461], [8.162322, 4.658247, 12.392332], [4.444938, 5.9415, 10.705245], [6.394297, 4.466169, 10.711367], [3.449357, 0.486908, 10.711367], [5.398715, -0.988424, 10.705245], [4.921827, 2.476538, 10.651094], [3.692027, -1.212862, 8.962374], [8.104584, 4.681577, 8.956549], [5.171629, 0.739289, 8.965237], [4.672025, 4.213788, 8.965237], [1.739069, 0.271499, 8.956549], [5.394132, -0.972974, 7.209281], [7.381427, -2.442662, 7.269005], [4.449521, 5.92605, 7.209281], [6.390651, 4.462946, 7.209543], [3.453002, 0.49013, 7.209543], [4.638008, 4.152269, 5.536185], [1.680766, 0.301837, 5.535776], [3.692027, -1.212862, 5.320709], [8.162888, 4.65124, 5.535776], [5.205646, 0.800808, 5.536185]]}}, {"cell": "Σ5(100) twist boundary with one Mo", "site": "in place of one Ni, 0.1 Å from site 3, with like sites only 2.43 Å apart, 12 neighbours at 2.43–2.55 Å and the next at 3.43", "energy_from_the_grain_eV": -0.134, "dft_version": "0.2.0", "k_mesh": [4, 4, 2], "energy_eV": -583641.1145713757, "stress_GPa": [[0.9621, 0.0034, 0.151], [0.0034, 1.0416, 0.2392], [0.151, 0.2392, -0.5396]], "total_site_moment_bohr_magnetons": 77.96, "start_made_by": "relaxation in the learned potential PET-OMat", "start_angstrom": {"symbols": ["Ni", "Ni", "Ni", "Ni", "Ni", "Ni", "Ni", "Ni", "Ni", "Ni", "Ni", "Ni", "Ni", "Ni", "Ni", "Ni", "Ni", "Ni", "Ni", "Ni", "Ni", "Ni", "Ni", "Ni", "Ni", "Ni", "Ni", "Ni", "Ni", "Ni", "Ni", "Ni", "Ni", "Ni", "Ni", "Ni", "Ni", "Ni", "Ni", "Ni", "Ni", "Ni", "Ni", "Ni", "Ni", "Ni", "Ni", "Ni", "Ni", "Ni", "Ni", "Ni", "Ni", "Ni", "Ni", "Ni", "Ni", "Ni", "Ni", "Ni", "Ni", "Ni", "Ni", "Ni", "Ni", "Ni", "Ni", "Ni", "Ni", "Ni", "Ni", "Ni", "Ni", "Ni", "Ni", "Ni", "Ni", "Ni", "Ni", "Ni", "Ni", "Ni", "Mo", "Ni", "Ni", "Ni", "Ni", "Ni", "Ni", "Ni", "Ni", "Ni", "Ni", "Ni", "Ni", "Ni", "Ni", "Ni", "Ni", "Ni"], "cell": [[7.378801, -2.4596, 0.0], [2.4596, 7.378801, 0.0], [0.0, 0.0, 17.910358]], "positions": [[7.401928, 2.416728, 14.513308], [2.35297, 2.407836, 14.491758], [2.433079, 4.835073, 14.491338], [4.900383, 2.469922, 14.296038], [7.337608, 0.028876, 14.507704], [8.593087, 3.666701, 16.179159], [3.666293, 3.64513, 16.171579], [6.104953, 1.218899, 16.181258], [1.179488, 1.187759, 16.185926], [8.582156, 1.195101, 16.237063], [7.346573, -2.487639, 0.021171], [7.335759, -0.036517, 0.019942], [7.34358, 2.445226, 0.01955], [2.443105, 2.420194, 0.01816], [2.441855, 4.898911, 0.020253], [1.188512, 1.196167, 1.767127], [8.587073, 1.200849, 1.708852], [8.598029, 3.678687, 1.774944], [3.671382, 3.648018, 1.775399], [6.107934, 1.222387, 1.765578], [2.373457, 2.422628, 3.463529], [2.437515, 4.846182, 3.446113], [7.365735, -2.45784, 3.65822], [7.349406, 0.042279, 3.436872], [7.408823, 2.428644, 3.427322], [2.774572, 5.739921, 12.427232], [7.136592, -0.730898, 12.393713], [6.640812, 2.850363, 12.422188], [8.598243, 1.275623, 12.623952], [3.272397, 2.30842, 12.425866], [6.924672, 1.072724, 10.723777], [1.48242, 2.048686, 10.718428], [8.404194, 2.995964, 10.728229], [2.947974, 3.981673, 10.71953], [7.436201, -2.421973, 10.662804], [8.635673, 1.293433, 8.960198], [3.216402, 2.271818, 8.95812], [2.741725, 5.693974, 8.958252], [7.164284, -0.666219, 8.958489], [6.694072, 2.776493, 8.960438], [2.957997, 3.997126, 7.193892], [4.957565, 2.513433, 7.263949], [6.949188, 1.051513, 7.190749], [1.502452, 2.04228, 7.211296], [8.401691, 2.990773, 7.194796], [7.130477, -0.733714, 5.541339], [6.627964, 2.80613, 5.511586], [8.626918, 1.267913, 5.308523], [3.273775, 2.240704, 5.540229], [2.780208, 5.754507, 5.505299], [2.477913, -0.041981, 14.524257], [7.293871, 4.866828, 14.483482], [4.887128, -0.081966, 14.503457], [7.341525, -2.476133, 14.308562], [4.886091, 4.956649, 14.508624], [3.674474, 1.215496, 16.171623], [6.124077, -1.276164, 16.17597], [3.644408, 6.133432, 16.183786], [6.103747, 3.652478, 16.180312], [3.665214, -1.263812, 16.239005], [4.887633, 2.433347, 0.018143], [4.876818, 4.882547, 0.019631], [2.425774, -0.013939, 0.018036], [7.361124, 4.879872, 0.021376], [4.901502, -0.01764, 0.018294], [6.105148, 3.655749, 1.767568], [3.667593, -1.256153, 1.710132], [3.67903, 1.21828, 1.775282], [6.130918, -1.269673, 1.776622], [3.650405, 6.142098, 1.765432], [7.289146, 4.882053, 3.460598], [4.898346, -0.073596, 3.452623], [4.903896, 2.458352, 3.658972], [4.887831, 4.961542, 3.438147], [2.490418, -0.029555, 3.432914], [5.283384, 0.857392, 12.463064], [4.684121, 4.206781, 12.389293], [1.687469, 0.356063, 12.446378], [3.71167, -1.203421, 12.630505], [8.213322, 4.707932, 12.401296], [4.474028, 5.950556, 10.725156], [6.444467, 4.5255, 10.714594], [3.494093, 0.537505, 10.779516], [5.455219, -0.927785, 10.722915], [4.965039, 2.545508, 10.665075], [3.728957, -1.175464, 8.95205], [8.14905, 4.724628, 8.960959], [5.213811, 0.789251, 8.954108], [4.700739, 4.253271, 8.955589], [1.76644, 0.302532, 8.952926], [5.425913, -0.933461, 7.206392], [7.403771, -2.411583, 7.254346], [4.475701, 5.964377, 7.201476], [6.425661, 4.491524, 7.199848], [3.483526, 0.528388, 7.198946], [4.670457, 4.184175, 5.54223], [1.710253, 0.351177, 5.521907], [3.70144, -1.192709, 5.317784], [8.190292, 4.702722, 5.52982], [5.236681, 0.827974, 5.517673]]}, "relaxed_by_dft_angstrom": {"symbols": ["Ni", "Ni", "Ni", "Ni", "Ni", "Ni", "Ni", "Ni", "Ni", "Ni", "Ni", "Ni", "Ni", "Ni", "Ni", "Ni", "Ni", "Ni", "Ni", "Ni", "Ni", "Ni", "Ni", "Ni", "Ni", "Ni", "Ni", "Ni", "Ni", "Ni", "Ni", "Ni", "Ni", "Ni", "Ni", "Ni", "Ni", "Ni", "Ni", "Ni", "Ni", "Ni", "Ni", "Ni", "Ni", "Ni", "Ni", "Ni", "Ni", "Ni", "Ni", "Ni", "Ni", "Ni", "Ni", "Ni", "Ni", "Ni", "Ni", "Ni", "Ni", "Ni", "Ni", "Ni", "Ni", "Ni", "Ni", "Ni", "Ni", "Ni", "Ni", "Ni", "Ni", "Ni", "Ni", "Ni", "Ni", "Ni", "Ni", "Ni", "Ni", "Ni", "Mo", "Ni", "Ni", "Ni", "Ni", "Ni", "Ni", "Ni", "Ni", "Ni", "Ni", "Ni", "Ni", "Ni", "Ni", "Ni", "Ni", "Ni"], "cell": [[7.378801, -2.4596, 0.0], [2.4596, 7.378801, 0.0], [0.0, 0.0, 17.910358]], "positions": [[7.401413, 2.410169, 14.515045], [2.344995, 2.395319, 14.487155], [2.431324, 4.828007, 14.490681], [4.900189, 2.461953, 14.296265], [7.332154, 0.024402, 14.510948], [8.591763, 3.663273, 16.178925], [3.662682, 3.639477, 16.168802], [6.103793, 1.215545, 16.18444], [1.174652, 1.18051, 16.187987], [8.581213, 1.187883, 16.236484], [7.342814, -2.493316, 0.022834], [7.332932, -0.041531, 0.020993], [7.341418, 2.442524, 0.019402], [2.440563, 2.415986, 0.018011], [2.438026, 4.893928, 0.020545], [1.184084, 1.190161, 1.76794], [8.584204, 1.193675, 1.709118], [8.594297, 3.673151, 1.776146], [3.667229, 3.643036, 1.777], [6.104752, 1.218477, 1.763899], [2.366864, 2.413422, 3.46725], [2.434079, 4.841696, 3.449466], [7.36269, -2.463019, 3.657554], [7.343145, 0.034845, 3.434536], [7.406953, 2.418719, 3.42738], [2.779409, 5.748972, 12.431695], [7.138884, -0.720877, 12.388768], [6.645126, 2.853453, 12.424427], [8.608029, 1.278278, 12.62136], [3.282152, 2.320318, 12.429492], [6.930692, 1.079955, 10.728485], [1.480216, 2.057954, 10.714308], [8.404919, 3.002828, 10.728257], [2.948394, 3.989462, 10.71925], [7.440114, -2.41694, 10.663662], [8.640795, 1.300671, 8.959992], [3.215854, 2.280685, 8.951779], [2.741506, 5.702754, 8.956847], [7.16777, -0.659858, 8.958063], [6.697437, 2.778601, 8.959494], [2.960312, 4.004661, 7.190705], [4.961696, 2.519368, 7.26637], [6.953404, 1.057268, 7.184472], [1.505709, 2.048615, 7.213476], [8.402671, 2.996278, 7.196961], [7.133999, -0.728266, 5.544467], [6.630147, 2.8169, 5.509665], [8.629261, 1.270419, 5.31168], [3.28085, 2.248407, 5.539664], [2.785139, 5.759058, 5.504176], [2.474552, -0.050724, 14.530337], [7.294113, 4.859632, 14.483114], [4.887134, -0.083438, 14.5071], [7.341788, -2.47901, 14.312202], [4.881631, 4.946576, 14.512979], [3.669693, 1.208603, 16.171854], [6.121746, -1.280425, 16.175435], [3.642686, 6.12862, 16.186114], [6.10162, 3.647451, 16.178951], [3.66259, -1.272184, 16.240138], [4.883552, 2.427579, 0.01689], [4.8735, 4.87536, 0.020645], [2.423017, -0.018382, 0.018969], [7.359281, 4.875876, 0.022419], [4.898807, -0.022916, 0.017981], [6.10239, 3.650202, 1.76808], [3.665023, -1.263614, 1.709696], [3.674592, 1.212688, 1.774112], [6.126872, -1.274782, 1.778376], [3.646493, 6.137133, 1.763932], [7.284067, 4.872377, 3.466081], [4.892733, -0.078811, 3.452866], [4.901418, 2.453132, 3.656297], [4.883428, 4.955155, 3.434719], [2.48536, -0.038629, 3.430833], [5.28558, 0.858808, 12.468882], [4.690877, 4.216, 12.383766], [1.688499, 0.375166, 12.456174], [3.712061, -1.197378, 12.638883], [8.216743, 4.717321, 12.400557], [4.467032, 5.949799, 10.723882], [6.445209, 4.531072, 10.717118], [3.500124, 0.542175, 10.780776], [5.466981, -0.92825, 10.716713], [4.972811, 2.553412, 10.660796], [3.732366, -1.174012, 8.947885], [8.147449, 4.729127, 8.960406], [5.220161, 0.795394, 8.947489], [4.702175, 4.258528, 8.957819], [1.765239, 0.304861, 8.944177], [5.429556, -0.928499, 7.210003], [7.407793, -2.406244, 7.251022], [4.477808, 5.968518, 7.202968], [6.426505, 4.496463, 7.196039], [3.485921, 0.531805, 7.189376], [4.671907, 4.190544, 5.54422], [1.714296, 0.36147, 5.519265], [3.702989, -1.189274, 5.31681], [8.196455, 4.710066, 5.532578], [5.241354, 0.830217, 5.513688]]}}, {"cell": "Σ5(100) twist boundary with one Mo", "site": "in place of one Ni, 0.1 Å from site 1, with like sites only 2.27 Å apart, 11 neighbours at 2.29–2.90 Å and the next at 3.31", "energy_from_the_grain_eV": -0.114, "dft_version": "0.2.0", "k_mesh": [4, 4, 2], "energy_eV": -583641.0950203207, "stress_GPa": [[1.2616, 0.0799, -0.2831], [0.0799, 1.1636, -0.1196], [-0.2831, -0.1196, -0.5208]], "total_site_moment_bohr_magnetons": 77.75, "start_made_by": "relaxation in the learned potential PET-OMat", "start_angstrom": {"symbols": ["Ni", "Ni", "Ni", "Ni", "Ni", "Ni", "Ni", "Ni", "Ni", "Ni", "Ni", "Ni", "Ni", "Ni", "Ni", "Ni", "Ni", "Ni", "Ni", "Ni", "Ni", "Ni", "Ni", "Ni", "Ni", "Ni", "Mo", "Ni", "Ni", "Ni", "Ni", "Ni", "Ni", "Ni", "Ni", "Ni", "Ni", "Ni", "Ni", "Ni", "Ni", "Ni", "Ni", "Ni", "Ni", "Ni", "Ni", "Ni", "Ni", "Ni", "Ni", "Ni", "Ni", "Ni", "Ni", "Ni", "Ni", "Ni", "Ni", "Ni", "Ni", "Ni", "Ni", "Ni", "Ni", "Ni", "Ni", "Ni", "Ni", "Ni", "Ni", "Ni", "Ni", "Ni", "Ni", "Ni", "Ni", "Ni", "Ni", "Ni", "Ni", "Ni", "Ni", "Ni", "Ni", "Ni", "Ni", "Ni", "Ni", "Ni", "Ni", "Ni", "Ni", "Ni", "Ni", "Ni", "Ni", "Ni", "Ni", "Ni"], "cell": [[7.378801, -2.4596, 0.0], [2.4596, 7.378801, 0.0], [0.0, 0.0, 17.910358]], "positions": [[7.472305, 2.51519, 14.480681], [2.442328, 2.487007, 14.51887], [2.512018, 4.879256, 14.486299], [4.928383, 2.475635, 14.279374], [7.437763, 0.084524, 14.56926], [8.673978, 3.728431, 16.179245], [3.750286, 3.70313, 16.179946], [6.175012, 1.296552, 16.185432], [1.275944, 1.234648, 16.195465], [8.669827, 1.284194, 16.253715], [7.429606, -2.432304, 0.023461], [7.414094, 0.027781, 0.017828], [7.413263, 2.507048, 0.023192], [2.513935, 2.478784, 0.024886], [2.525601, 4.965534, 0.02996], [1.257082, 1.247594, 1.773048], [8.65032, 1.265888, 1.711917], [8.668162, 3.72957, 1.776562], [3.745967, 3.703292, 1.772494], [6.182661, 1.276956, 1.778678], [2.440796, 2.493586, 3.435128], [2.51009, 4.884758, 3.453113], [7.401074, -2.4379, 3.662146], [7.422594, 0.081413, 3.443746], [7.476952, 2.499836, 3.463526], [2.732236, 5.717062, 12.390122], [7.018867, -0.768438, 12.487788], [6.534304, 2.704521, 12.403809], [8.573314, 1.259988, 12.621108], [3.164867, 2.211489, 12.395652], [6.84884, 0.997573, 10.710452], [1.409539, 1.999326, 10.731329], [8.329135, 2.925837, 10.703134], [2.895748, 3.940006, 10.711197], [7.341319, -2.456072, 10.657057], [8.565429, 1.229108, 8.958261], [3.145105, 2.217206, 8.946019], [2.674891, 5.636924, 8.950789], [7.084413, -0.718864, 8.960412], [6.610032, 2.725086, 8.947681], [2.894639, 3.928506, 7.20207], [4.884813, 2.470675, 7.260925], [6.868476, 0.99286, 7.207001], [1.426806, 1.988587, 7.202526], [8.330146, 2.935881, 7.211783], [7.048108, -0.771779, 5.516102], [6.564143, 2.742418, 5.531765], [8.591369, 1.237238, 5.316919], [3.205667, 2.175138, 5.5344], [2.697926, 5.713913, 5.544711], [2.583072, 0.034546, 14.478878], [7.381072, 4.969947, 14.515705], [4.995211, -0.024633, 14.491661], [7.428271, -2.462867, 14.311242], [4.969736, 4.996527, 14.492258], [3.749512, 1.269917, 16.180357], [6.206151, -1.21622, 16.201509], [3.737242, 6.183067, 16.177485], [6.179764, 3.714908, 16.173416], [3.73775, -1.191606, 16.234337], [4.96398, 2.494121, 0.025464], [4.958821, 4.941587, 0.024854], [2.499658, 0.038094, 0.026187], [7.432237, 4.93699, 0.022056], [4.976827, 0.044257, 0.022093], [6.176477, 3.70653, 1.776802], [3.733461, -1.194647, 1.715135], [3.749462, 1.268971, 1.776233], [6.205282, -1.215095, 1.766629], [3.724032, 6.196378, 1.782465], [7.362261, 4.952535, 3.435263], [4.972654, -0.035729, 3.452625], [4.940837, 2.478341, 3.663907], [4.963826, 5.00218, 3.445163], [2.559774, 0.041821, 3.464157], [5.093029, 0.805079, 12.369374], [4.598852, 4.142444, 12.412309], [1.669903, 0.275133, 12.402942], [3.707492, -1.250575, 12.623952], [8.134105, 4.57198, 12.413052], [4.422666, 5.9064, 10.713783], [6.350454, 4.429401, 10.722836], [3.394146, 0.48591, 10.697198], [5.341949, -0.998144, 10.718227], [4.863248, 2.47273, 10.646533], [3.63675, -1.232065, 8.9498], [8.059952, 4.670618, 8.959832], [5.124623, 0.729298, 8.955697], [4.630757, 4.200629, 8.954355], [1.690484, 0.256727, 8.958981], [5.355303, -0.985117, 7.210033], [7.336835, -2.449038, 7.269737], [4.403138, 5.913666, 7.198576], [6.348995, 4.456456, 7.194582], [3.408043, 0.475916, 7.211186], [4.589287, 4.146376, 5.512531], [1.641333, 0.285824, 5.529439], [3.674052, -1.220831, 5.317947], [8.127858, 4.635512, 5.532955], [5.157895, 0.792975, 5.545028]]}, "relaxed_by_dft_angstrom": {"symbols": ["Ni", "Ni", "Ni", "Ni", "Ni", "Ni", "Ni", "Ni", "Ni", "Ni", "Ni", "Ni", "Ni", "Ni", "Ni", "Ni", "Ni", "Ni", "Ni", "Ni", "Ni", "Ni", "Ni", "Ni", "Ni", "Ni", "Mo", "Ni", "Ni", "Ni", "Ni", "Ni", "Ni", "Ni", "Ni", "Ni", "Ni", "Ni", "Ni", "Ni", "Ni", "Ni", "Ni", "Ni", "Ni", "Ni", "Ni", "Ni", "Ni", "Ni", "Ni", "Ni", "Ni", "Ni", "Ni", "Ni", "Ni", "Ni", "Ni", "Ni", "Ni", "Ni", "Ni", "Ni", "Ni", "Ni", "Ni", "Ni", "Ni", "Ni", "Ni", "Ni", "Ni", "Ni", "Ni", "Ni", "Ni", "Ni", "Ni", "Ni", "Ni", "Ni", "Ni", "Ni", "Ni", "Ni", "Ni", "Ni", "Ni", "Ni", "Ni", "Ni", "Ni", "Ni", "Ni", "Ni", "Ni", "Ni", "Ni", "Ni"], "cell": [[7.378801, -2.4596, 0.0], [2.4596, 7.378801, 0.0], [0.0, 0.0, 17.910358]], "positions": [[7.480797, 2.517408, 14.475985], [2.445117, 2.494637, 14.521037], [2.521124, 4.888204, 14.486595], [4.934164, 2.483417, 14.277454], [7.444125, 0.079814, 14.582866], [8.679512, 3.7272, 16.182037], [3.757458, 3.705504, 16.178794], [6.178419, 1.301993, 16.186391], [1.284411, 1.235855, 16.200506], [8.676504, 1.288304, 16.254722], [7.435026, -2.43146, 0.024637], [7.41928, 0.030862, 0.018189], [7.415607, 2.507168, 0.022445], [2.519941, 2.480286, 0.024274], [2.530333, 4.967755, 0.028955], [1.262359, 1.249124, 1.771676], [8.656432, 1.269781, 1.711138], [8.672341, 3.730737, 1.777256], [3.75228, 3.704451, 1.770527], [6.187331, 1.278516, 1.779058], [2.446062, 2.498188, 3.432017], [2.518362, 4.886013, 3.453028], [7.405845, -2.437025, 3.660982], [7.430324, 0.082303, 3.442723], [7.48153, 2.503285, 3.46587], [2.728606, 5.716558, 12.387412], [6.993813, -0.766245, 12.506294], [6.52733, 2.698174, 12.404367], [8.579426, 1.266777, 12.62004], [3.15696, 2.208699, 12.396286], [6.845436, 0.997057, 10.706549], [1.411242, 1.999964, 10.735064], [8.323445, 2.919944, 10.693044], [2.893431, 3.93796, 10.7092], [7.333628, -2.461754, 10.65986], [8.560238, 1.22346, 8.959029], [3.140939, 2.215564, 8.943279], [2.670359, 5.633364, 8.948099], [7.082246, -0.72155, 8.960033], [6.60556, 2.72273, 8.944037], [2.887716, 3.926249, 7.202544], [4.877937, 2.468393, 7.262722], [6.864782, 0.990197, 7.205969], [1.422569, 1.985441, 7.200964], [8.325973, 2.933851, 7.215854], [7.040023, -0.773469, 5.510673], [6.559381, 2.739608, 5.532651], [8.58771, 1.236029, 5.316821], [3.198738, 2.170151, 5.534045], [2.690125, 5.712966, 5.547129], [2.592627, 0.043434, 14.477523], [7.393395, 4.975629, 14.514927], [5.007946, -0.020054, 14.490069], [7.43483, -2.464446, 14.322328], [4.978319, 5.00308, 14.490969], [3.753904, 1.273351, 16.178066], [6.21119, -1.213561, 16.208565], [3.743999, 6.183427, 16.178912], [6.187918, 3.719162, 16.170139], [3.743319, -1.185774, 16.233841], [4.968437, 2.497697, 0.023678], [4.964403, 4.943987, 0.024981], [2.505045, 0.037034, 0.028203], [7.435537, 4.937005, 0.021079], [4.980084, 0.047081, 0.022875], [6.181884, 3.708023, 1.777174], [3.738479, -1.190867, 1.716916], [3.754714, 1.271689, 1.777838], [6.210079, -1.214472, 1.765036], [3.728172, 6.197057, 1.784441], [7.367611, 4.955831, 3.434257], [4.982301, -0.035481, 3.453752], [4.944862, 2.479997, 3.663436], [4.971706, 5.004471, 3.446392], [2.567153, 0.047204, 3.46877], [5.073196, 0.810928, 12.361912], [4.591758, 4.142894, 12.41426], [1.672312, 0.263555, 12.399393], [3.708304, -1.252894, 12.62453], [8.119147, 4.544831, 12.40108], [4.415497, 5.902648, 10.708499], [6.34373, 4.426669, 10.718713], [3.38305, 0.484381, 10.692685], [5.32619, -0.99874, 10.716176], [4.858856, 2.469139, 10.64363], [3.62699, -1.232795, 8.945577], [8.055053, 4.671717, 8.962194], [5.119335, 0.725624, 8.95741], [4.627361, 4.19806, 8.954965], [1.682593, 0.254708, 8.96009], [5.349933, -0.98628, 7.210077], [7.329082, -2.448703, 7.269849], [4.396952, 5.911234, 7.198953], [6.345522, 4.452333, 7.195851], [3.403867, 0.473361, 7.213836], [4.580997, 4.14479, 5.510061], [1.635529, 0.280095, 5.530497], [3.670783, -1.222542, 5.320509], [8.121121, 4.631028, 5.534611], [5.151324, 0.792829, 5.547096]]}}], "run_times": ["r²SCAN equation of state in the DFT code (1 atoms): 30 s on 16 vCPUs (AMD EPYC).", "vibrations with the learned potential PET-OMat (108 atoms): 71 s on 16 vCPUs (AMD EPYC).", "search for sites, and vibrations, with the learned potential PET-OMat, 4 runs (88 to 108 atoms): 113 to 272 s each on 16 vCPUs (AMD EPYC).", "r²SCAN relaxation, 4 runs (100 to 108 atoms): 260 to 1,472 s each on 16 vCPUs (AMD EPYC, Intel Xeon).", "search for the boundary's structure with the learned potential PET-OMat, 3 runs (88 to 100 atoms): 43 to 80 s each on 16 vCPUs (AMD EPYC, Intel Xeon).", "r²SCAN relaxation, 10 runs (88 to 100 atoms): 182 to 2,721 s each on 60 vCPUs (AMD EPYC, Intel Xeon)."]}